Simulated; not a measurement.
{"material": "Tc in Ta at 600 K", "family": "solutes at the grain boundaries of liners, plugs and other chip metals", "design": {"metal": "Ta", "solute": "Tc", "kelvin": 600}, "subject": "A solute's segregation to high-angle grain boundaries of a metal", "method": "The DFT code: r²SCAN with PAW at 420 eV and Gaussian smearing of 0.2 eV, extrapolated to none, with spin where the host is Co, and a starting spin on solutes that may keep one. One solute lies in a crystal of 96 to 128 atoms, or at one of three high-angle boundaries in a periodic bicrystal of 80 to 112. The learned potential PET-OMat (or PET-MAD, for Ti, and for O and F in Co, Mo and W) picks up to four sites at each, and DFT relaxes them. The boundaries' widths, the harmonic vibrations and the thermal expansion come from such a potential. White and Coghlan's isotherm combines the sites. Each energy is corrected, from DFT's stress, for the strain that the cell would release if the grain could swell or the boundary widen. The boundary's stiffness is the potential's.", "check_against_measurements": {"summary": "No usable free energy of one solute was found measured in any of these metals, so the checks are on others. On fourteen pairs in Cu, Ni, Al, Pt and Nb, the change between two solutes was 0.28 eV off, against 0.46 for predicting no change, and on ten in Fe it was 0.55 against 0.35, mostly since P and S were 1.1 and 0.7 eV too strong, with nearly every large change in the right direction. The measured values were about 0.6 of ours, so the error grows with the strength. Four pairs in hcp metals were checked, which is too few for a verdict. Ca and Y in Mg (−0.37 and −0.25 eV) were near the −0.32 and −0.27 that we derived from single boundaries' profiles (Mouhib 2024, whose own value from the peak is about −0.16, and Robson 2016). Co and Cr in Zr were too strong by 1.2 and 0.5 eV, against tracer diffusion's −0.07 and 0 (Corvalán Moya 2007), and the cause is unchecked. In an as-grown Ru film, which needn't be at equilibrium, one impurity that segregates in our calculation wasn't enriched at the boundaries (Wang and co-workers). Nothing checks the deepest site or the added volume, and the clean boundaries' energies, which the reports print, failed a check against hot metals, by threefold in W and Mo.", "properties": {"free energy of segregation to the boundaries": {"bar": "unchecked", "least_change_taken_as_resolved": "0.7 eV"}}, "failed": {"a clean boundary's energy": "an error in a change of 0.60 in the logarithm, against a bar of 0.30 and 0.50 for predicting no change"}}, "limits": "Three ordered boundaries stand for a polycrystal's. The sites fill independently, so solutes neither attract nor repel one another, beyond their own images 5 to 10 Å away. Whether the solute would dissolve or precipitate isn't tested. A site is set aside if the boundary rebuilds around it and stays so without the solute. In the small cell one grain can slide about 1 Å towards a solute. Such sites are kept, and their number is rough. A solute with no preference comes out near −0.05 eV, since the sites that are counted can make several monolayers. The boundaries in Ti, hcp Co and Au include twins or other boundaries of low energy, since some that are more general rebuild in the potential. r²SCAN in the DFT code gives hcp Co a fault of −75 mJ/m², against a measured 27 (Korner 1983), and magnetises Pd, which is held nonmagnetic here. The causes are unchecked. A solute with spin starts from one state in each cell, and no lower one is sought. In test cells of non-magnetic metals, of which only Cu's had a grain boundary, other starts lowered none by more than 0.13 eV, except Co in Au (0.7 eV). At the twist boundaries of Ti and hcp Co, the k-mesh lacks some of the cell's symmetry along its long axis, which the DFT code may warn of. The effect wasn't measured.", "values": [{"property": "volume that one dissolved atom adds", "value": -4.69, "unit": "Å³"}, {"property": "free energy of segregation to the boundaries", "value": -0.152, "unit": "eV"}, {"property": "segregation energy at the deepest site that was calculated", "value": -0.117, "unit": "eV"}], "free_energy_of_segregation_eV_by_kelvin": {"400": -0.108, "500": -0.13, "600": -0.152, "700": -0.176, "800": -0.2, "900": -0.226}, "report": "Ta is bcc here, with a = 3.305 Å and a bulk modulus of 202 GPa.\nIn the grain, Tc (in place of one Ta, 14 neighbours at 2.79–3.34 Å and the next at 4.66) changes the volume by -4.69 Å³, or -26% of one Ta atom's. The learned potential PET-OMat relaxed that cell, and r²SCAN's forces on it were too small to ask for a further step.\nThe energy to move one Tc from the grain to each site, without vibrations, so that a negative one attracts it. The learned potential PET-OMat picked and first relaxed these sites, and r²SCAN in the DFT code relaxed them further wherever its forces asked for that. A site's number names a place in that clean boundary, and is the same for every solute in this metal. Its count can take in other sites that are nearly alike.\n  Σ11(332) tilt, clean 1.24 J/m² at 0 K:\n    +0.02 eV, counted as 7.8 sites/nm² (in place of one Ta, 0.0 Å from site 5, 14 neighbours at 2.58–3.58 Å and the next at 4.51)\n    +0.08 eV, counted as 7.8 sites/nm² (in place of one Ta, 0.0 Å from site 7, 14 neighbours at 2.68–3.41 Å and the next at 4.43)\n    +0.15 eV, counted as 7.8 sites/nm² (in place of one Ta, 0.1 Å from site 3, 12 neighbours at 2.55–3.33 Å and the next at 3.76)\n  Σ5(310) tilt, clean 1.55 J/m² at 0 K:\n    -0.01 eV, counted as 11.6 sites/nm² (in place of one Ta, 0.1 Å from site 2, 13 neighbours at 2.57–3.44 Å and the next at 4.50)\n    +0.02 eV, counted as 11.6 sites/nm² (in place of one Ta, 0.0 Å from site 4, with like sites only 2.81 Å apart, 14 neighbours at 2.69–3.49 Å and the next at 4.53), with an unstable mode in the potential\n    +0.14 eV, counted as 11.6 sites/nm² (in place of one Ta, 0.1 Å from site 3, 8 neighbours at 2.71–2.82 Å and the next at 3.28)\n  Σ5(210) tilt, clean 1.50 J/m² at 0 K:\n    -0.12 eV, counted as 8.2 sites/nm² (in place of one Ta, 0.1 Å from site 4, 8 neighbours at 2.60–2.86 Å and the next at 3.20)\n    +0.09 eV, counted as 4.1 sites/nm² (in place of one Ta, 0.0 Å from site 2, 12 neighbours at 2.63–3.33 Å and the next at 4.39)\n    +0.14 eV, counted as 8.2 sites/nm² (in place of one Ta, 0.0 Å from site 8, 8 neighbours at 2.66–2.86 Å and the next at 3.30)\nTo the three boundaries together, at 600 K and a quarter of a monolayer, the free energy of segregation is -0.15 eV. It would be -0.03 without the vibrations and thermal expansion, which are the learned potential's, on the structures that it relaxed.", "cells": [{"cell": "clean grain", "k_mesh": [4, 4, 4], "energy_eV": -1272872.4726593425, "stress_GPa": [[-0.051, 0.0, -0.0], [0.0, -0.051, 0.0], [-0.0, 0.0, -0.051]], "total_site_moment_bohr_magnetons": 0.0, "start_made_by": "the ideal lattice", "start_angstrom": {"symbols": ["Ta", "Ta", "Ta", "Ta", "Ta", "Ta", "Ta", "Ta", "Ta", "Ta", "Ta", "Ta", "Ta", "Ta", "Ta", "Ta", "Ta", "Ta", "Ta", "Ta", "Ta", "Ta", "Ta", "Ta", "Ta", "Ta", "Ta", "Ta", "Ta", "Ta", "Ta", "Ta", "Ta", "Ta", "Ta", "Ta", "Ta", "Ta", "Ta", "Ta", "Ta", "Ta", "Ta", "Ta", "Ta", "Ta", "Ta", "Ta", "Ta", "Ta", "Ta", "Ta", "Ta", "Ta", "Ta", "Ta", "Ta", "Ta", "Ta", "Ta", "Ta", "Ta", "Ta", "Ta", "Ta", "Ta", "Ta", "Ta", "Ta", "Ta", "Ta", "Ta", "Ta", "Ta", "Ta", "Ta", "Ta", "Ta", "Ta", "Ta", "Ta", "Ta", "Ta", "Ta", "Ta", "Ta", "Ta", "Ta", "Ta", "Ta", "Ta", "Ta", "Ta", "Ta", "Ta", "Ta", "Ta", "Ta", "Ta", "Ta", "Ta", "Ta", "Ta", "Ta", "Ta", "Ta", "Ta", "Ta", "Ta", "Ta", "Ta", "Ta", "Ta", "Ta", "Ta", "Ta", "Ta", "Ta", "Ta", "Ta", "Ta", "Ta", "Ta", "Ta", "Ta", "Ta", "Ta", "Ta"], "cell": [[13.2208, 0.0, 0.0], [0.0, 13.2208, 0.0], [0.0, 0.0, 13.2208]], "positions": [[0.0, 0.0, 0.0], [1.6526, 1.6526, 1.6526], [0.0, 0.0, 3.3052], [1.6526, 1.6526, 4.9578], [0.0, 0.0, 6.6104], [1.6526, 1.6526, 8.263], [0.0, 0.0, 9.9156], [1.6526, 1.6526, 11.5682], [0.0, 3.3052, 0.0], [1.6526, 4.9578, 1.6526], [0.0, 3.3052, 3.3052], [1.6526, 4.9578, 4.9578], [0.0, 3.3052, 6.6104], [1.6526, 4.9578, 8.263], [0.0, 3.3052, 9.9156], [1.6526, 4.9578, 11.5682], [0.0, 6.6104, 0.0], [1.6526, 8.263, 1.6526], [0.0, 6.6104, 3.3052], [1.6526, 8.263, 4.9578], [0.0, 6.6104, 6.6104], [1.6526, 8.263, 8.263], [0.0, 6.6104, 9.9156], [1.6526, 8.263, 11.5682], [0.0, 9.9156, 0.0], [1.6526, 11.5682, 1.6526], [0.0, 9.9156, 3.3052], [1.6526, 11.5682, 4.9578], [0.0, 9.9156, 6.6104], [1.6526, 11.5682, 8.263], [0.0, 9.9156, 9.9156], [1.6526, 11.5682, 11.5682], [3.3052, 0.0, 0.0], [4.9578, 1.6526, 1.6526], [3.3052, 0.0, 3.3052], [4.9578, 1.6526, 4.9578], [3.3052, 0.0, 6.6104], [4.9578, 1.6526, 8.263], [3.3052, 0.0, 9.9156], [4.9578, 1.6526, 11.5682], [3.3052, 3.3052, 0.0], [4.9578, 4.9578, 1.6526], [3.3052, 3.3052, 3.3052], [4.9578, 4.9578, 4.9578], [3.3052, 3.3052, 6.6104], [4.9578, 4.9578, 8.263], [3.3052, 3.3052, 9.9156], [4.9578, 4.9578, 11.5682], [3.3052, 6.6104, 0.0], [4.9578, 8.263, 1.6526], [3.3052, 6.6104, 3.3052], [4.9578, 8.263, 4.9578], [3.3052, 6.6104, 6.6104], [4.9578, 8.263, 8.263], [3.3052, 6.6104, 9.9156], [4.9578, 8.263, 11.5682], [3.3052, 9.9156, 0.0], [4.9578, 11.5682, 1.6526], [3.3052, 9.9156, 3.3052], [4.9578, 11.5682, 4.9578], [3.3052, 9.9156, 6.6104], [4.9578, 11.5682, 8.263], [3.3052, 9.9156, 9.9156], [4.9578, 11.5682, 11.5682], [6.6104, 0.0, 0.0], [8.263, 1.6526, 1.6526], [6.6104, 0.0, 3.3052], [8.263, 1.6526, 4.9578], [6.6104, 0.0, 6.6104], [8.263, 1.6526, 8.263], [6.6104, 0.0, 9.9156], [8.263, 1.6526, 11.5682], [6.6104, 3.3052, 0.0], [8.263, 4.9578, 1.6526], [6.6104, 3.3052, 3.3052], [8.263, 4.9578, 4.9578], [6.6104, 3.3052, 6.6104], [8.263, 4.9578, 8.263], [6.6104, 3.3052, 9.9156], [8.263, 4.9578, 11.5682], [6.6104, 6.6104, 0.0], [8.263, 8.263, 1.6526], [6.6104, 6.6104, 3.3052], [8.263, 8.263, 4.9578], [6.6104, 6.6104, 6.6104], [8.263, 8.263, 8.263], [6.6104, 6.6104, 9.9156], [8.263, 8.263, 11.5682], [6.6104, 9.9156, 0.0], [8.263, 11.5682, 1.6526], [6.6104, 9.9156, 3.3052], [8.263, 11.5682, 4.9578], [6.6104, 9.9156, 6.6104], [8.263, 11.5682, 8.263], [6.6104, 9.9156, 9.9156], [8.263, 11.5682, 11.5682], [9.9156, 0.0, 0.0], [11.5682, 1.6526, 1.6526], [9.9156, 0.0, 3.3052], [11.5682, 1.6526, 4.9578], [9.9156, 0.0, 6.6104], [11.5682, 1.6526, 8.263], [9.9156, 0.0, 9.9156], [11.5682, 1.6526, 11.5682], [9.9156, 3.3052, 0.0], [11.5682, 4.9578, 1.6526], [9.9156, 3.3052, 3.3052], [11.5682, 4.9578, 4.9578], [9.9156, 3.3052, 6.6104], [11.5682, 4.9578, 8.263], [9.9156, 3.3052, 9.9156], [11.5682, 4.9578, 11.5682], [9.9156, 6.6104, 0.0], [11.5682, 8.263, 1.6526], [9.9156, 6.6104, 3.3052], [11.5682, 8.263, 4.9578], [9.9156, 6.6104, 6.6104], [11.5682, 8.263, 8.263], [9.9156, 6.6104, 9.9156], [11.5682, 8.263, 11.5682], [9.9156, 9.9156, 0.0], [11.5682, 11.5682, 1.6526], [9.9156, 9.9156, 3.3052], [11.5682, 11.5682, 4.9578], [9.9156, 9.9156, 6.6104], [11.5682, 11.5682, 8.263], [9.9156, 9.9156, 9.9156], [11.5682, 11.5682, 11.5682]]}, "relaxed_by_dft_angstrom": {"symbols": ["Ta", "Ta", "Ta", "Ta", "Ta", "Ta", "Ta", "Ta", "Ta", "Ta", "Ta", "Ta", "Ta", "Ta", "Ta", "Ta", "Ta", "Ta", "Ta", "Ta", "Ta", "Ta", "Ta", "Ta", "Ta", "Ta", "Ta", "Ta", "Ta", "Ta", "Ta", "Ta", "Ta", "Ta", "Ta", "Ta", "Ta", "Ta", "Ta", "Ta", "Ta", "Ta", "Ta", "Ta", "Ta", "Ta", "Ta", "Ta", "Ta", "Ta", "Ta", "Ta", "Ta", "Ta", "Ta", "Ta", "Ta", "Ta", "Ta", "Ta", "Ta", "Ta", "Ta", "Ta", "Ta", "Ta", "Ta", "Ta", "Ta", "Ta", "Ta", "Ta", "Ta", "Ta", "Ta", "Ta", "Ta", "Ta", "Ta", "Ta", "Ta", "Ta", "Ta", "Ta", "Ta", "Ta", "Ta", "Ta", "Ta", "Ta", "Ta", "Ta", "Ta", "Ta", "Ta", "Ta", "Ta", "Ta", "Ta", "Ta", "Ta", "Ta", "Ta", "Ta", "Ta", "Ta", "Ta", "Ta", "Ta", "Ta", "Ta", "Ta", "Ta", "Ta", "Ta", "Ta", "Ta", "Ta", "Ta", "Ta", "Ta", "Ta", "Ta", "Ta", "Ta", "Ta", "Ta", "Ta"], "cell": [[13.2208, 0.0, 0.0], [0.0, 13.2208, 0.0], [0.0, 0.0, 13.2208]], "positions": [[-0.0, -0.0, -0.0], [1.6526, 1.6526, 1.6526], [-0.0, -0.0, 3.3052], [1.6526, 1.6526, 4.9578], [-0.0, -0.0, 6.6104], [1.6526, 1.6526, 8.263], [-0.0, -0.0, 9.9156], [1.6526, 1.6526, 11.5682], [-0.0, 3.3052, -0.0], [1.6526, 4.9578, 1.6526], [-0.0, 3.3052, 3.3052], [1.6526, 4.9578, 4.9578], [-0.0, 3.3052, 6.6104], [1.6526, 4.9578, 8.263], [-0.0, 3.3052, 9.9156], [1.6526, 4.9578, 11.5682], [-0.0, 6.6104, -0.0], [1.6526, 8.263, 1.6526], [-0.0, 6.6104, 3.3052], [1.6526, 8.263, 4.9578], [-0.0, 6.6104, 6.6104], [1.6526, 8.263, 8.263], [-0.0, 6.6104, 9.9156], [1.6526, 8.263, 11.5682], [-0.0, 9.9156, -0.0], [1.6526, 11.5682, 1.6526], [-0.0, 9.9156, 3.3052], [1.6526, 11.5682, 4.9578], [-0.0, 9.9156, 6.6104], [1.6526, 11.5682, 8.263], [-0.0, 9.9156, 9.9156], [1.6526, 11.5682, 11.5682], [3.3052, -0.0, -0.0], [4.9578, 1.6526, 1.6526], [3.3052, -0.0, 3.3052], [4.9578, 1.6526, 4.9578], [3.3052, -0.0, 6.6104], [4.9578, 1.6526, 8.263], [3.3052, -0.0, 9.9156], [4.9578, 1.6526, 11.5682], [3.3052, 3.3052, -0.0], [4.9578, 4.9578, 1.6526], [3.3052, 3.3052, 3.3052], [4.9578, 4.9578, 4.9578], [3.3052, 3.3052, 6.6104], [4.9578, 4.9578, 8.263], [3.3052, 3.3052, 9.9156], [4.9578, 4.9578, 11.5682], [3.3052, 6.6104, -0.0], [4.9578, 8.263, 1.6526], [3.3052, 6.6104, 3.3052], [4.9578, 8.263, 4.9578], [3.3052, 6.6104, 6.6104], [4.9578, 8.263, 8.263], [3.3052, 6.6104, 9.9156], [4.9578, 8.263, 11.5682], [3.3052, 9.9156, -0.0], [4.9578, 11.5682, 1.6526], [3.3052, 9.9156, 3.3052], [4.9578, 11.5682, 4.9578], [3.3052, 9.9156, 6.6104], [4.9578, 11.5682, 8.263], [3.3052, 9.9156, 9.9156], [4.9578, 11.5682, 11.5682], [6.6104, -0.0, -0.0], [8.263, 1.6526, 1.6526], [6.6104, -0.0, 3.3052], [8.263, 1.6526, 4.9578], [6.6104, -0.0, 6.6104], [8.263, 1.6526, 8.263], [6.6104, -0.0, 9.9156], [8.263, 1.6526, 11.5682], [6.6104, 3.3052, -0.0], [8.263, 4.9578, 1.6526], [6.6104, 3.3052, 3.3052], [8.263, 4.9578, 4.9578], [6.6104, 3.3052, 6.6104], [8.263, 4.9578, 8.263], [6.6104, 3.3052, 9.9156], [8.263, 4.9578, 11.5682], [6.6104, 6.6104, -0.0], [8.263, 8.263, 1.6526], [6.6104, 6.6104, 3.3052], [8.263, 8.263, 4.9578], [6.6104, 6.6104, 6.6104], [8.263, 8.263, 8.263], [6.6104, 6.6104, 9.9156], [8.263, 8.263, 11.5682], [6.6104, 9.9156, -0.0], [8.263, 11.5682, 1.6526], [6.6104, 9.9156, 3.3052], [8.263, 11.5682, 4.9578], [6.6104, 9.9156, 6.6104], [8.263, 11.5682, 8.263], [6.6104, 9.9156, 9.9156], [8.263, 11.5682, 11.5682], [9.9156, -0.0, -0.0], [11.5682, 1.6526, 1.6526], [9.9156, -0.0, 3.3052], [11.5682, 1.6526, 4.9578], [9.9156, -0.0, 6.6104], [11.5682, 1.6526, 8.263], [9.9156, -0.0, 9.9156], [11.5682, 1.6526, 11.5682], [9.9156, 3.3052, -0.0], [11.5682, 4.9578, 1.6526], [9.9156, 3.3052, 3.3052], [11.5682, 4.9578, 4.9578], [9.9156, 3.3052, 6.6104], [11.5682, 4.9578, 8.263], [9.9156, 3.3052, 9.9156], [11.5682, 4.9578, 11.5682], [9.9156, 6.6104, -0.0], [11.5682, 8.263, 1.6526], [9.9156, 6.6104, 3.3052], [11.5682, 8.263, 4.9578], [9.9156, 6.6104, 6.6104], [11.5682, 8.263, 8.263], [9.9156, 6.6104, 9.9156], [11.5682, 8.263, 11.5682], [9.9156, 9.9156, -0.0], [11.5682, 11.5682, 1.6526], [9.9156, 9.9156, 3.3052], [11.5682, 11.5682, 4.9578], [9.9156, 9.9156, 6.6104], [11.5682, 11.5682, 8.263], [9.9156, 9.9156, 9.9156], [11.5682, 11.5682, 11.5682]]}}, {"cell": "grain with one Tc", "site": "in place of one Ta, 14 neighbours at 2.79–3.34 Å and the next at 4.66", "energy_from_the_grain_eV": 0.0, "k_mesh": [4, 4, 4], "energy_eV": -1268338.879589616, "stress_GPa": [[0.3596, -0.0, -0.0], [-0.0, 0.3596, -0.0], [-0.0, -0.0, 0.3596]], "total_site_moment_bohr_magnetons": 0.0, "start_made_by": "relaxation in the learned potential PET-OMat", "start_angstrom": {"symbols": ["Tc", "Ta", "Ta", "Ta", "Ta", "Ta", "Ta", "Ta", "Ta", "Ta", "Ta", "Ta", "Ta", "Ta", "Ta", "Ta", "Ta", "Ta", "Ta", "Ta", "Ta", "Ta", "Ta", "Ta", "Ta", "Ta", "Ta", "Ta", "Ta", "Ta", "Ta", "Ta", "Ta", "Ta", "Ta", "Ta", "Ta", "Ta", "Ta", "Ta", "Ta", "Ta", "Ta", "Ta", "Ta", "Ta", "Ta", "Ta", "Ta", "Ta", "Ta", "Ta", "Ta", "Ta", "Ta", "Ta", "Ta", "Ta", "Ta", "Ta", "Ta", "Ta", "Ta", "Ta", "Ta", "Ta", "Ta", "Ta", "Ta", "Ta", "Ta", "Ta", "Ta", "Ta", "Ta", "Ta", "Ta", "Ta", "Ta", "Ta", "Ta", "Ta", "Ta", "Ta", "Ta", "Ta", "Ta", "Ta", "Ta", "Ta", "Ta", "Ta", "Ta", "Ta", "Ta", "Ta", "Ta", "Ta", "Ta", "Ta", "Ta", "Ta", "Ta", "Ta", "Ta", "Ta", "Ta", "Ta", "Ta", "Ta", "Ta", "Ta", "Ta", "Ta", "Ta", "Ta", "Ta", "Ta", "Ta", "Ta", "Ta", "Ta", "Ta", "Ta", "Ta", "Ta", "Ta", "Ta"], "cell": [[13.2208, 0.0, 0.0], [0.0, 13.2208, 0.0], [0.0, 0.0, 13.2208]], "positions": [[0.000457, 0.001355, 0.004553], [1.611121, 1.612019, 1.615216], [0.000457, 0.001355, 3.344568], [1.65632, 1.657218, 4.953707], [0.000457, 0.001355, 6.614953], [1.65632, 1.657218, 8.276199], [0.000457, 0.001355, 9.885338], [1.611121, 1.612019, 11.614689], [0.000457, 3.34137, 0.004553], [1.65632, 4.95051, 1.660416], [0.000457, 3.299004, 3.302201], [1.652527, 4.959081, 4.962278], [0.000457, 3.301397, 6.614953], [1.652527, 4.959081, 8.267627], [0.000457, 3.299004, 9.927704], [1.65632, 4.95051, 11.56949], [0.000457, 6.611755, 0.004553], [1.65632, 8.273001, 1.660416], [0.000457, 6.611755, 3.304595], [1.652527, 8.26443, 4.962278], [0.000457, 6.611755, 6.614953], [1.652527, 8.26443, 8.267627], [0.000457, 6.611755, 9.925311], [1.65632, 8.273001, 11.56949], [0.000457, 9.882141, 0.004553], [1.611121, 11.611492, 1.615216], [0.000457, 9.924507, 3.302201], [1.65632, 11.566292, 4.953707], [0.000457, 9.922113, 6.614953], [1.65632, 11.566292, 8.276199], [0.000457, 9.924507, 9.927704], [1.611121, 11.611492, 11.614689], [3.340472, 0.001355, 0.004553], [4.949611, 1.657218, 1.660416], [3.298106, 0.001355, 3.302201], [4.958183, 1.653425, 4.962278], [3.300499, 0.001355, 6.614953], [4.958183, 1.653425, 8.267627], [3.298106, 0.001355, 9.927704], [4.949611, 1.657218, 11.56949], [3.298106, 3.299004, 0.004553], [4.958183, 4.959081, 1.656622], [3.29703, 3.297928, 3.301125], [4.957558, 4.958456, 4.961653], [3.303583, 3.304481, 6.614953], [4.957558, 4.958456, 8.268252], [3.29703, 3.297928, 9.92878], [4.958183, 4.959081, 11.573283], [3.300499, 6.611755, 0.004553], [4.958183, 8.26443, 1.656622], [3.303583, 6.611755, 3.307678], [4.957558, 8.265055, 4.961653], [3.308918, 6.611755, 6.614953], [4.957558, 8.265055, 8.268252], [3.303583, 6.611755, 9.922227], [4.958183, 8.26443, 11.573283], [3.298106, 9.924507, 0.004553], [4.949611, 11.566292, 1.660416], [3.29703, 9.925583, 3.301125], [4.958183, 11.570086, 4.962278], [3.303583, 9.91903, 6.614953], [4.958183, 11.570086, 8.267627], [3.29703, 9.925583, 9.92878], [4.949611, 11.566292, 11.56949], [6.610857, 0.001355, 0.004553], [8.272103, 1.657218, 1.660416], [6.610857, 0.001355, 3.304595], [8.263532, 1.653425, 4.962278], [6.610857, 0.001355, 6.614953], [8.263532, 1.653425, 8.267627], [6.610857, 0.001355, 9.925311], [8.272103, 1.657218, 11.56949], [6.610857, 3.301397, 0.004553], [8.263532, 4.959081, 1.656622], [6.610857, 3.304481, 3.307678], [8.264157, 4.958456, 4.961653], [6.610857, 3.309817, 6.614953], [8.264157, 4.958456, 8.268252], [6.610857, 3.304481, 9.922227], [8.263532, 4.959081, 11.573283], [6.610857, 6.611755, 0.004553], [8.263532, 8.26443, 1.656622], [6.610857, 6.611755, 3.313014], [8.264157, 8.265055, 4.961653], [6.610857, 6.611755, 6.614953], [8.264157, 8.265055, 8.268252], [6.610857, 6.611755, 9.916892], [8.263532, 8.26443, 11.573283], [6.610857, 9.922113, 0.004553], [8.272103, 11.566292, 1.660416], [6.610857, 9.91903, 3.307678], [8.263532, 11.570086, 4.962278], [6.610857, 9.913694, 6.614953], [8.263532, 11.570086, 8.267627], [6.610857, 9.91903, 9.922227], [8.272103, 11.566292, 11.56949], [9.881242, 0.001355, 0.004553], [11.610594, 1.612019, 1.615216], [9.923609, 0.001355, 3.302201], [11.565394, 1.657218, 4.953707], [9.921215, 0.001355, 6.614953], [11.565394, 1.657218, 8.276199], [9.923609, 0.001355, 9.927704], [11.610594, 1.612019, 11.614689], [9.923609, 3.299004, 0.004553], [11.565394, 4.95051, 1.660416], [9.924685, 3.297928, 3.301125], [11.569188, 4.959081, 4.962278], [9.918132, 3.304481, 6.614953], [11.569188, 4.959081, 8.267627], [9.924685, 3.297928, 9.92878], [11.565394, 4.95051, 11.56949], [9.921215, 6.611755, 0.004553], [11.565394, 8.273001, 1.660416], [9.918132, 6.611755, 3.307678], [11.569188, 8.26443, 4.962278], [9.912796, 6.611755, 6.614953], [11.569188, 8.26443, 8.267627], [9.918132, 6.611755, 9.922227], [11.565394, 8.273001, 11.56949], [9.923609, 9.924507, 0.004553], [11.610594, 11.611492, 1.615216], [9.924685, 9.925583, 3.301125], [11.565394, 11.566292, 4.953707], [9.918132, 9.91903, 6.614953], [11.565394, 11.566292, 8.276199], [9.924685, 9.925583, 9.92878], [11.610594, 11.611492, 11.614689]]}, "relaxed_by_dft_angstrom": {"symbols": ["Tc", "Ta", "Ta", "Ta", "Ta", "Ta", "Ta", "Ta", "Ta", "Ta", "Ta", "Ta", "Ta", "Ta", "Ta", "Ta", "Ta", "Ta", "Ta", "Ta", "Ta", "Ta", "Ta", "Ta", "Ta", "Ta", "Ta", "Ta", "Ta", "Ta", "Ta", "Ta", "Ta", "Ta", "Ta", "Ta", "Ta", "Ta", "Ta", "Ta", "Ta", "Ta", "Ta", "Ta", "Ta", "Ta", "Ta", "Ta", "Ta", "Ta", "Ta", "Ta", "Ta", "Ta", "Ta", "Ta", "Ta", "Ta", "Ta", "Ta", "Ta", "Ta", "Ta", "Ta", "Ta", "Ta", "Ta", "Ta", "Ta", "Ta", "Ta", "Ta", "Ta", "Ta", "Ta", "Ta", "Ta", "Ta", "Ta", "Ta", "Ta", "Ta", "Ta", "Ta", "Ta", "Ta", "Ta", "Ta", "Ta", "Ta", "Ta", "Ta", "Ta", "Ta", "Ta", "Ta", "Ta", "Ta", "Ta", "Ta", "Ta", "Ta", "Ta", "Ta", "Ta", "Ta", "Ta", "Ta", "Ta", "Ta", "Ta", "Ta", "Ta", "Ta", "Ta", "Ta", "Ta", "Ta", "Ta", "Ta", "Ta", "Ta", "Ta", "Ta", "Ta", "Ta", "Ta", "Ta"], "cell": [[13.2208, 0.0, 0.0], [0.0, 13.2208, 0.0], [0.0, 0.0, 13.2208]], "positions": [[0.000457, 0.001355, 0.004553], [1.611121, 1.612019, 1.615216], [0.000457, 0.001355, 3.344568], [1.65632, 1.657218, 4.953707], [0.000457, 0.001355, 6.614953], [1.65632, 1.657218, 8.276199], [0.000457, 0.001355, 9.885338], [1.611121, 1.612019, 11.614689], [0.000457, 3.34137, 0.004553], [1.65632, 4.950509, 1.660416], [0.000457, 3.299004, 3.302201], [1.652527, 4.959081, 4.962278], [0.000457, 3.301397, 6.614953], [1.652527, 4.959081, 8.267627], [0.000457, 3.299004, 9.927704], [1.65632, 4.950509, 11.56949], [0.000457, 6.611755, 0.004553], [1.65632, 8.273001, 1.660416], [0.000457, 6.611755, 3.304595], [1.652527, 8.26443, 4.962278], [0.000457, 6.611755, 6.614953], [1.652527, 8.26443, 8.267627], [0.000457, 6.611755, 9.925311], [1.65632, 8.273001, 11.56949], [0.000457, 9.88214, 0.004553], [1.611121, 11.611492, 1.615216], [0.000457, 9.924507, 3.302201], [1.65632, 11.566292, 4.953707], [0.000457, 9.922113, 6.614953], [1.65632, 11.566292, 8.276199], [0.000457, 9.924507, 9.927704], [1.611121, 11.611492, 11.614689], [3.340472, 0.001355, 0.004553], [4.949611, 1.657218, 1.660416], [3.298106, 0.001355, 3.302201], [4.958183, 1.653425, 4.962278], [3.300499, 0.001355, 6.614953], [4.958183, 1.653425, 8.267627], [3.298106, 0.001355, 9.927704], [4.949611, 1.657218, 11.56949], [3.298106, 3.299004, 0.004553], [4.958183, 4.959081, 1.656622], [3.29703, 3.297928, 3.301125], [4.957558, 4.958456, 4.961653], [3.303583, 3.304481, 6.614953], [4.957558, 4.958456, 8.268252], [3.29703, 3.297928, 9.92878], [4.958183, 4.959081, 11.573283], [3.300499, 6.611755, 0.004553], [4.958183, 8.26443, 1.656622], [3.303583, 6.611755, 3.307678], [4.957558, 8.265055, 4.961653], [3.308918, 6.611755, 6.614953], [4.957558, 8.265055, 8.268252], [3.303583, 6.611755, 9.922227], [4.958183, 8.26443, 11.573283], [3.298106, 9.924507, 0.004553], [4.949611, 11.566292, 1.660416], [3.29703, 9.925583, 3.301125], [4.958183, 11.570086, 4.962278], [3.303583, 9.91903, 6.614953], [4.958183, 11.570086, 8.267627], [3.29703, 9.925583, 9.92878], [4.949611, 11.566292, 11.56949], [6.610857, 0.001355, 0.004553], [8.272103, 1.657218, 1.660416], [6.610857, 0.001355, 3.304595], [8.263532, 1.653425, 4.962278], [6.610857, 0.001355, 6.614953], [8.263532, 1.653425, 8.267627], [6.610857, 0.001355, 9.925311], [8.272103, 1.657218, 11.56949], [6.610857, 3.301397, 0.004553], [8.263532, 4.959081, 1.656622], [6.610857, 3.304481, 3.307678], [8.264157, 4.958456, 4.961653], [6.610857, 3.309816, 6.614953], [8.264157, 4.958456, 8.268252], [6.610857, 3.304481, 9.922227], [8.263532, 4.959081, 11.573283], [6.610857, 6.611755, 0.004553], [8.263532, 8.26443, 1.656622], [6.610857, 6.611755, 3.313014], [8.264157, 8.265055, 4.961653], [6.610857, 6.611755, 6.614953], [8.264157, 8.265055, 8.268252], [6.610857, 6.611755, 9.916892], [8.263532, 8.26443, 11.573283], [6.610857, 9.922113, 0.004553], [8.272103, 11.566292, 1.660416], [6.610857, 9.91903, 3.307678], [8.263532, 11.570086, 4.962278], [6.610857, 9.913694, 6.614953], [8.263532, 11.570086, 8.267627], [6.610857, 9.91903, 9.922227], [8.272103, 11.566292, 11.56949], [9.881242, 0.001355, 0.004553], [11.610594, 1.612019, 1.615216], [9.923609, 0.001355, 3.302201], [11.565394, 1.657218, 4.953707], [9.921215, 0.001355, 6.614953], [11.565394, 1.657218, 8.276199], [9.923609, 0.001355, 9.927704], [11.610594, 1.612019, 11.614689], [9.923609, 3.299004, 0.004553], [11.565394, 4.950509, 1.660416], [9.924685, 3.297928, 3.301125], [11.569188, 4.959081, 4.962278], [9.918132, 3.304481, 6.614953], [11.569188, 4.959081, 8.267627], [9.924685, 3.297928, 9.92878], [11.565394, 4.950509, 11.56949], [9.921215, 6.611755, 0.004553], [11.565394, 8.273001, 1.660416], [9.918132, 6.611755, 3.307678], [11.569188, 8.26443, 4.962278], [9.912796, 6.611755, 6.614953], [11.569188, 8.26443, 8.267627], [9.918132, 6.611755, 9.922227], [11.565394, 8.273001, 11.56949], [9.923609, 9.924507, 0.004553], [11.610594, 11.611492, 1.615216], [9.924685, 9.925583, 3.301125], [11.565394, 11.566292, 4.953707], [9.918132, 9.91903, 6.614953], [11.565394, 11.566292, 8.276199], [9.924685, 9.925583, 9.92878], [11.610594, 11.611492, 11.614689]]}}, {"cell": "clean Σ11(332) tilt boundary", "k_mesh": [4, 6, 1], "energy_eV": -795537.3763485311, "stress_GPa": [[-1.1712, 0.0, -0.0], [0.0, -0.2354, -0.0], [-0.0, -0.0, 0.5971]], "total_site_moment_bohr_magnetons": 0.0, "start_made_by": "relaxation in the learned potential PET-OMat", "start_angstrom": {"symbols": ["Ta", "Ta", "Ta", "Ta", "Ta", "Ta", "Ta", "Ta", "Ta", "Ta", "Ta", "Ta", "Ta", "Ta", "Ta", "Ta", "Ta", "Ta", "Ta", "Ta", "Ta", "Ta", "Ta", "Ta", "Ta", "Ta", "Ta", "Ta", "Ta", "Ta", "Ta", "Ta", "Ta", "Ta", "Ta", "Ta", "Ta", "Ta", "Ta", "Ta", "Ta", "Ta", "Ta", "Ta", "Ta", "Ta", "Ta", "Ta", "Ta", "Ta", "Ta", "Ta", "Ta", "Ta", "Ta", "Ta", "Ta", "Ta", "Ta", "Ta", "Ta", "Ta", "Ta", "Ta", "Ta", "Ta", "Ta", "Ta", "Ta", "Ta", "Ta", "Ta", "Ta", "Ta", "Ta", "Ta", "Ta", "Ta", "Ta", "Ta"], "cell": [[9.348517, -0.0, 0.0], [0.0, 5.481054, 0.0], [0.0, 0.0, 28.438871]], "positions": [[5.85317, 3.288017, 21.998238], [8.190299, 1.697845, 22.157247], [5.85317, 0.303761, 23.309575], [8.190299, 4.204985, 23.75922], [5.85317, 2.772866, 24.645534], [8.190299, 1.244891, 25.220324], [5.85317, 5.255271, 26.006333], [8.190299, 3.755041, 26.669525], [5.85317, 2.259734, 27.398179], [8.190299, 0.774273, 28.089296], [1.178911, 4.753083, 0.368578], [3.51604, 3.267622, 1.059695], [1.178911, 1.772315, 1.788349], [3.51604, 0.272085, 2.45154], [1.178911, 4.282465, 3.23755], [3.51604, 2.75449, 3.81234], [1.178911, 1.322371, 4.698653], [3.51604, 5.223596, 5.148298], [1.178911, 3.829511, 6.300626], [3.51604, 2.239339, 6.459635], [5.85317, 0.54749, 20.679071], [3.51604, 4.438372, 20.520062], [5.85317, 3.044288, 19.367734], [3.51604, 1.464458, 18.918089], [5.85317, 0.032339, 18.031776], [3.51604, 3.985418, 17.456985], [5.85317, 2.514744, 16.670976], [3.51604, 1.014514, 16.007784], [5.85317, 5.000261, 15.27913], [3.51604, 3.5148, 14.588013], [5.85317, 2.012556, 13.86986], [3.51604, 0.527095, 13.178743], [5.85317, 4.512842, 12.450089], [3.51604, 3.012612, 11.786898], [5.85317, 1.541938, 11.000888], [3.51604, 5.495017, 10.426098], [5.85317, 4.062898, 9.539785], [3.51604, 2.483068, 9.09014], [5.85317, 1.088984, 7.937812], [3.51604, 4.979866, 7.778803], [1.178911, 3.288017, 21.998238], [3.51604, 1.697845, 22.157247], [1.178911, 0.303761, 23.309575], [3.51604, 4.204985, 23.75922], [1.178911, 2.772866, 24.645534], [3.51604, 1.244891, 25.220324], [1.178911, 5.255271, 26.006333], [3.51604, 3.755041, 26.669525], [1.178911, 2.259734, 27.398179], [3.51604, 0.774273, 28.089296], [5.85317, 4.753083, 0.368578], [8.190299, 3.267622, 1.059695], [5.85317, 1.772315, 1.788349], [8.190299, 0.272085, 2.45154], [5.85317, 4.282465, 3.23755], [8.190299, 2.75449, 3.81234], [5.85317, 1.322371, 4.698653], [8.190299, 5.223596, 5.148298], [5.85317, 3.829511, 6.300626], [8.190299, 2.239339, 6.459635], [1.178911, 0.54749, 20.679071], [8.190299, 4.438372, 20.520062], [1.178911, 3.044288, 19.367734], [8.190299, 1.464458, 18.918089], [1.178911, 0.032339, 18.031776], [8.190299, 3.985418, 17.456985], [1.178911, 2.514744, 16.670976], [8.190299, 1.014514, 16.007784], [1.178911, 5.000261, 15.27913], [8.190299, 3.5148, 14.588013], [1.178911, 2.012556, 13.86986], [8.190299, 0.527095, 13.178743], [1.178911, 4.512842, 12.450089], [8.190299, 3.012612, 11.786898], [1.178911, 1.541938, 11.000888], [8.190299, 5.495017, 10.426098], [1.178911, 4.062898, 9.539785], [8.190299, 2.483068, 9.09014], [1.178911, 1.088984, 7.937812], [8.190299, 4.979866, 7.778803]]}, "relaxed_by_dft_angstrom": {"symbols": ["Ta", "Ta", "Ta", "Ta", "Ta", "Ta", "Ta", "Ta", "Ta", "Ta", "Ta", "Ta", "Ta", "Ta", "Ta", "Ta", "Ta", "Ta", "Ta", "Ta", "Ta", "Ta", "Ta", "Ta", "Ta", "Ta", "Ta", "Ta", "Ta", "Ta", "Ta", "Ta", "Ta", "Ta", "Ta", "Ta", "Ta", "Ta", "Ta", "Ta", "Ta", "Ta", "Ta", "Ta", "Ta", "Ta", "Ta", "Ta", "Ta", "Ta", "Ta", "Ta", "Ta", "Ta", "Ta", "Ta", "Ta", "Ta", "Ta", "Ta", "Ta", "Ta", "Ta", "Ta", "Ta", "Ta", "Ta", "Ta", "Ta", "Ta", "Ta", "Ta", "Ta", "Ta", "Ta", "Ta", "Ta", "Ta", "Ta", "Ta"], "cell": [[9.348517, 0.0, 0.0], [0.0, 5.481054, 0.0], [0.0, 0.0, 28.438871]], "positions": [[5.85317, 3.276907, 22.007312], [8.190299, 1.690925, 22.125969], [5.85317, 0.286751, 23.280063], [8.190299, 4.209502, 23.778379], [5.85317, 2.76092, 24.634595], [8.190299, 1.24872, 25.24678], [5.85317, 5.25203, 25.992654], [8.190299, 3.761861, 26.69059], [5.85317, 2.259478, 27.392755], [8.190299, 0.776285, 28.102519], [1.178911, 4.751072, 0.355355], [3.51604, 3.267878, 1.065118], [1.178911, 1.765496, 1.767283], [3.51604, 0.275326, 2.46522], [1.178911, 4.278636, 3.211094], [3.51604, 2.766436, 3.823278], [1.178911, 1.317854, 4.679494], [3.51604, 5.240605, 5.17781], [1.178911, 3.836431, 6.331905], [3.51604, 2.250449, 6.450561], [5.85317, 0.53638, 20.669997], [3.51604, 4.431452, 20.55134], [5.85317, 3.027278, 19.397246], [3.51604, 1.468975, 18.89893], [5.85317, 0.020393, 18.042714], [3.51604, 3.989247, 17.430529], [5.85317, 2.511503, 16.684655], [3.51604, 1.021334, 15.986719], [5.85317, 5.000005, 15.284554], [3.51604, 3.516812, 14.57479], [5.85317, 2.010545, 13.883083], [3.51604, 0.527351, 13.17332], [5.85317, 4.506023, 12.471155], [3.51604, 3.015853, 11.773218], [5.85317, 1.538109, 11.027344], [3.51604, 5.506963, 10.41516], [5.85317, 4.058381, 9.558944], [3.51604, 2.500078, 9.060628], [5.85317, 1.095904, 7.906533], [3.51604, 4.990976, 7.787877], [1.178911, 3.276907, 22.007312], [3.51604, 1.690925, 22.125969], [1.178911, 0.286751, 23.280063], [3.51604, 4.209502, 23.778379], [1.178911, 2.76092, 24.634595], [3.51604, 1.24872, 25.24678], [1.178911, 5.25203, 25.992654], [3.51604, 3.761861, 26.69059], [1.178911, 2.259478, 27.392755], [3.51604, 0.776285, 28.102519], [5.85317, 4.751072, 0.355355], [8.190299, 3.267878, 1.065118], [5.85317, 1.765496, 1.767283], [8.190299, 0.275326, 2.46522], [5.85317, 4.278636, 3.211094], [8.190299, 2.766436, 3.823278], [5.85317, 1.317854, 4.679494], [8.190299, 5.240605, 5.17781], [5.85317, 3.836431, 6.331905], [8.190299, 2.250449, 6.450561], [1.178911, 0.53638, 20.669997], [8.190299, 4.431452, 20.55134], [1.178911, 3.027278, 19.397246], [8.190299, 1.468975, 18.89893], [1.178911, 0.020393, 18.042714], [8.190299, 3.989247, 17.430529], [1.178911, 2.511503, 16.684655], [8.190299, 1.021334, 15.986719], [1.178911, 5.000005, 15.284554], [8.190299, 3.516812, 14.57479], [1.178911, 2.010545, 13.883083], [8.190299, 0.527351, 13.17332], [1.178911, 4.506023, 12.471155], [8.190299, 3.015853, 11.773218], [1.178911, 1.538109, 11.027344], [8.190299, 5.506963, 10.41516], [1.178911, 4.058381, 9.558944], [8.190299, 2.500078, 9.060628], [1.178911, 1.095904, 7.906533], [8.190299, 4.990976, 7.787877]]}}, {"cell": "Σ11(332) tilt boundary with one Tc", "site": "in place of one Ta, 0.0 Å from site 5, 14 neighbours at 2.58–3.58 Å and the next at 4.51", "energy_from_the_grain_eV": 0.022, "k_mesh": [4, 6, 1], "energy_eV": -791003.762223018, "stress_GPa": [[-0.6026, -0.0, -0.0], [-0.0, 0.4347, 0.0542], [-0.0, 0.0542, 1.1515]], "total_site_moment_bohr_magnetons": 0.0, "start_made_by": "relaxation in the learned potential PET-OMat", "start_angstrom": {"symbols": ["Ta", "Ta", "Ta", "Ta", "Ta", "Ta", "Ta", "Ta", "Ta", "Ta", "Ta", "Ta", "Ta", "Ta", "Ta", "Ta", "Ta", "Ta", "Ta", "Ta", "Ta", "Ta", "Ta", "Ta", "Ta", "Ta", "Ta", "Ta", "Ta", "Ta", "Ta", "Ta", "Ta", "Ta", "Ta", "Ta", "Ta", "Ta", "Ta", "Ta", "Ta", "Ta", "Ta", "Ta", "Tc", "Ta", "Ta", "Ta", "Ta", "Ta", "Ta", "Ta", "Ta", "Ta", "Ta", "Ta", "Ta", "Ta", "Ta", "Ta", "Ta", "Ta", "Ta", "Ta", "Ta", "Ta", "Ta", "Ta", "Ta", "Ta", "Ta", "Ta", "Ta", "Ta", "Ta", "Ta", "Ta", "Ta", "Ta", "Ta"], "cell": [[9.348517, 0.0, 0.0], [0.0, 5.481054, 0.0], [0.0, 0.0, 28.438871]], "positions": [[5.856869, 3.314069, 22.031221], [8.187029, 1.715979, 22.084735], [5.856869, 0.307447, 23.28868], [8.221456, 4.21902, 23.81096], [5.856869, 2.78241, 24.635005], [8.239958, 1.301853, 25.237476], [5.856869, 5.287231, 25.97461], [8.176237, 3.795962, 26.701777], [5.856869, 2.280473, 27.379204], [8.203774, 0.802169, 28.085321], [1.182611, 4.779487, 0.338416], [3.509961, 3.286126, 1.050526], [1.182611, 1.787592, 1.752262], [3.519573, 0.293762, 2.453379], [1.182611, 4.298471, 3.199937], [3.516917, 2.783999, 3.816152], [1.182611, 1.334633, 4.672734], [3.519694, 5.257883, 5.176397], [1.182611, 3.84805, 6.318038], [3.519687, 2.261848, 6.454287], [5.856869, 0.525878, 20.686081], [3.51564, 4.415667, 20.546711], [5.856869, 3.003608, 19.423417], [3.514458, 1.45024, 18.904554], [5.856869, -0.004772, 18.056754], [3.516379, 3.968209, 17.442641], [5.856869, 2.490275, 16.70223], [3.51662, 1.001476, 16.000507], [5.856869, 4.978769, 15.297211], [3.517649, 3.496928, 14.587146], [5.856869, 1.991697, 13.895082], [3.518382, 0.509615, 13.183789], [5.856869, 4.489064, 12.480324], [3.518876, 3.000134, 11.782203], [5.856869, 1.523682, 11.033821], [3.519053, 5.492493, 10.422397], [5.856869, 4.046063, 9.560117], [3.519546, 2.48714, 9.067646], [5.856869, 1.089006, 7.895609], [3.51888, 4.984438, 7.79321], [1.182611, 3.280788, 22.130691], [3.52671, 1.715979, 22.084735], [1.182611, 0.358166, 23.324598], [3.492282, 4.21902, 23.81096], [1.182611, 2.765593, 24.646274], [3.47378, 1.301853, 25.237476], [1.182611, 5.209838, 25.98452], [3.537501, 3.795962, 26.701777], [1.182611, 2.287343, 27.321228], [3.509964, 0.802169, 28.085321], [5.856869, 4.772941, 0.349236], [8.203777, 3.286126, 1.050526], [5.856869, 1.789182, 1.756177], [8.194166, 0.293762, 2.453379], [5.856869, 4.298874, 3.205421], [8.196822, 2.783999, 3.816152], [5.856869, 1.337567, 4.668414], [8.194044, 5.257883, 5.176397], [5.856869, 3.849091, 6.318661], [8.194052, 2.261848, 6.454287], [1.182611, 0.498854, 20.715263], [8.198098, 4.415667, 20.546711], [1.182611, 2.998579, 19.470062], [8.199281, 1.45024, 18.904554], [1.182611, -0.012439, 18.079837], [8.19736, 3.968209, 17.442641], [1.182611, 2.487686, 16.722223], [8.197118, 1.001476, 16.000507], [1.182611, 4.975877, 15.306416], [8.196089, 3.496928, 14.587146], [1.182611, 1.990283, 13.901592], [8.195357, 0.509615, 13.183789], [1.182611, 4.487915, 12.483512], [8.194863, 3.000134, 11.782203], [1.182611, 1.523249, 11.036298], [8.194685, 5.492493, 10.422397], [1.182611, 4.045644, 9.561829], [8.194192, 2.48714, 9.067646], [1.182611, 1.090293, 7.90005], [8.194858, 4.984438, 7.79321]]}, "relaxed_by_dft_angstrom": {"symbols": ["Ta", "Ta", "Ta", "Ta", "Ta", "Ta", "Ta", "Ta", "Ta", "Ta", "Ta", "Ta", "Ta", "Ta", "Ta", "Ta", "Ta", "Ta", "Ta", "Ta", "Ta", "Ta", "Ta", "Ta", "Ta", "Ta", "Ta", "Ta", "Ta", "Ta", "Ta", "Ta", "Ta", "Ta", "Ta", "Ta", "Ta", "Ta", "Ta", "Ta", "Ta", "Ta", "Ta", "Ta", "Tc", "Ta", "Ta", "Ta", "Ta", "Ta", "Ta", "Ta", "Ta", "Ta", "Ta", "Ta", "Ta", "Ta", "Ta", "Ta", "Ta", "Ta", "Ta", "Ta", "Ta", "Ta", "Ta", "Ta", "Ta", "Ta", "Ta", "Ta", "Ta", "Ta", "Ta", "Ta", "Ta", "Ta", "Ta", "Ta"], "cell": [[9.348517, 0.0, 0.0], [0.0, 5.481054, 0.0], [0.0, 0.0, 28.438871]], "positions": [[5.856869, 3.278231, 22.011145], [8.188618, 1.698832, 22.128291], [5.856869, 0.280283, 23.282398], [8.216734, 4.2059, 23.820623], [5.856869, 2.768477, 24.632866], [8.240294, 1.282788, 25.234998], [5.856869, 5.274805, 25.976954], [8.171531, 3.777598, 26.700818], [5.856869, 2.265395, 27.388476], [8.201567, 0.785618, 28.081677], [1.182611, 4.761242, 0.3346], [3.512434, 3.278204, 1.050642], [1.182611, 1.778756, 1.744677], [3.521078, 0.288792, 2.451153], [1.182611, 4.291119, 3.193402], [3.514489, 2.778077, 3.816413], [1.182611, 1.326451, 4.666825], [3.518863, 5.249545, 5.176084], [1.182611, 3.84164, 6.316486], [3.51895, 2.251966, 6.450767], [5.856869, 0.546372, 20.67611], [3.510368, 4.436353, 20.590528], [5.856869, 3.036636, 19.402067], [3.512285, 1.471604, 18.914344], [5.856869, 0.023884, 18.052277], [3.519723, 3.984802, 17.44931], [5.856869, 2.508517, 16.693231], [3.517597, 1.014386, 16.001658], [5.856869, 4.992593, 15.295052], [3.516888, 3.507396, 14.587699], [5.856869, 2.003318, 13.893362], [3.517991, 0.51854, 13.184129], [5.856869, 4.498188, 12.481396], [3.519087, 3.006894, 11.781497], [5.856869, 1.530997, 11.03438], [3.51888, 5.498912, 10.421225], [5.856869, 4.052776, 9.564209], [3.52112, 2.49195, 9.064581], [5.856869, 1.089809, 7.897646], [3.517678, 4.984388, 7.790049], [1.182611, 3.273316, 22.103915], [3.525121, 1.698832, 22.128291], [1.182611, 0.325783, 23.311232], [3.497005, 4.2059, 23.820623], [1.182611, 2.747417, 24.630585], [3.473444, 1.282788, 25.234998], [1.182611, 5.190247, 25.982305], [3.542207, 3.777598, 26.700818], [1.182611, 2.261938, 27.316064], [3.512172, 0.785618, 28.081677], [5.856869, 4.769785, 0.354763], [8.201304, 3.278204, 1.050642], [5.856869, 1.787166, 1.760331], [8.19266, 0.288792, 2.451153], [5.856869, 4.293875, 3.20965], [8.199249, 2.778077, 3.816413], [5.856869, 1.329914, 4.66845], [8.194876, 5.249545, 5.176084], [5.856869, 3.840247, 6.3265], [8.194789, 2.251966, 6.450767], [1.182611, 0.540514, 20.698825], [8.20337, 4.436353, 20.590528], [1.182611, 3.029592, 19.449266], [8.201453, 1.471604, 18.914344], [1.182611, 0.007998, 18.070388], [8.194015, 3.984802, 17.44931], [1.182611, 2.503578, 16.715178], [8.196141, 1.014386, 16.001658], [1.182611, 4.99056, 15.304152], [8.19685, 3.507396, 14.587699], [1.182611, 1.999698, 13.89578], [8.195748, 0.51854, 13.184129], [1.182611, 4.496085, 12.481296], [8.194652, 3.006894, 11.781497], [1.182611, 1.531057, 11.033506], [8.194858, 5.498912, 10.421225], [1.182611, 4.05206, 9.560888], [8.192619, 2.49195, 9.064581], [1.182611, 1.092927, 7.903077], [8.196061, 4.984388, 7.790049]]}}, {"cell": "Σ11(332) tilt boundary with one Tc", "site": "in place of one Ta, 0.0 Å from site 7, 14 neighbours at 2.68–3.41 Å and the next at 4.43", "energy_from_the_grain_eV": 0.079, "k_mesh": [4, 6, 1], "energy_eV": -791003.7056221712, "stress_GPa": [[-0.5289, -0.0, -0.0], [-0.0, 0.4206, -0.0675], [-0.0, -0.0675, 1.1086]], "total_site_moment_bohr_magnetons": 0.0, "start_made_by": "relaxation in the learned potential PET-OMat", "start_angstrom": {"symbols": ["Ta", "Ta", "Ta", "Ta", "Ta", "Ta", "Ta", "Ta", "Ta", "Ta", "Ta", "Ta", "Ta", "Ta", "Ta", "Ta", "Ta", "Ta", "Ta", "Ta", "Ta", "Ta", "Ta", "Ta", "Ta", "Ta", "Ta", "Ta", "Ta", "Ta", "Ta", "Ta", "Ta", "Ta", "Ta", "Ta", "Ta", "Ta", "Ta", "Ta", "Ta", "Ta", "Ta", "Ta", "Ta", "Ta", "Ta", "Ta", "Ta", "Ta", "Ta", "Ta", "Ta", "Tc", "Ta", "Ta", "Ta", "Ta", "Ta", "Ta", "Ta", "Ta", "Ta", "Ta", "Ta", "Ta", "Ta", "Ta", "Ta", "Ta", "Ta", "Ta", "Ta", "Ta", "Ta", "Ta", "Ta", "Ta", "Ta", "Ta"], "cell": [[9.348517, 0.0, 0.0], [0.0, 5.481054, 0.0], [0.0, 0.0, 28.438871]], "positions": [[5.857746, 3.276386, 22.022183], [8.193998, 1.689461, 22.145628], [5.859824, 0.284637, 23.296442], [8.193998, 4.206813, 23.80348], [5.857317, 2.758906, 24.655362], [8.193998, 1.246074, 25.278433], [5.866123, 5.253249, 26.013586], [8.193998, 3.756283, 26.714935], [5.865189, 2.257992, 27.419196], [8.193998, 0.772685, 28.178801], [1.203768, 4.745302, 0.355993], [3.51974, 3.259469, 1.089851], [1.132316, 1.745073, 1.785769], [3.51974, 0.288263, 2.481163], [1.141384, 4.305602, 3.186883], [3.51974, 2.793598, 3.826921], [1.199432, 1.335691, 4.67977], [3.51974, 5.256743, 5.186805], [1.174499, 3.855085, 6.294707], [3.51974, 2.272391, 6.457383], [5.855898, 0.540122, 20.681539], [3.51974, 4.432263, 20.562851], [5.857051, 3.029455, 19.406819], [3.51974, 1.468236, 18.906845], [5.857254, 0.020261, 18.049943], [3.51974, 3.986488, 17.437217], [5.85755, 2.50937, 16.68983], [3.51974, 1.017836, 15.99053], [5.857912, 4.996504, 15.287761], [3.51974, 3.513078, 14.576871], [5.858316, 2.005968, 13.883908], [3.51974, 0.523259, 13.174049], [5.858647, 4.50209, 12.469938], [3.51974, 3.011817, 11.774547], [5.860402, 1.534159, 11.022452], [3.51974, 5.501875, 10.418015], [5.858302, 4.056506, 9.548115], [3.51974, 2.493562, 9.067167], [5.860114, 1.097717, 7.892914], [3.51974, 4.990795, 7.796844], [1.181733, 3.276386, 22.022183], [3.51974, 1.688913, 22.146678], [1.179655, 0.284637, 23.296442], [3.51974, 4.208174, 23.793962], [1.182162, 2.758906, 24.655362], [3.51974, 1.246206, 25.270577], [1.173356, 5.253249, 26.013586], [3.51974, 3.763211, 26.707841], [1.17429, 2.257992, 27.419196], [3.51974, 0.781723, 28.128195], [5.835711, 4.745302, 0.355993], [8.193998, 3.340903, 1.082305], [5.907163, 1.745073, 1.785769], [8.193998, 0.285064, 2.47365], [5.898095, 4.305602, 3.186883], [8.193998, 2.71556, 3.797639], [5.840047, 1.335691, 4.67977], [8.193998, 5.26495, 5.103028], [5.86498, 3.855085, 6.294707], [8.193998, 2.27069, 6.439467], [1.183581, 0.540122, 20.681539], [8.193998, 4.434964, 20.567073], [1.182428, 3.029455, 19.406819], [8.193998, 1.469298, 18.907593], [1.182225, 0.020261, 18.049943], [8.193998, 3.98725, 17.437305], [1.181929, 2.50937, 16.68983], [8.193998, 1.018442, 15.989048], [1.181567, 4.996504, 15.287761], [8.193998, 3.51429, 14.573757], [1.181163, 2.005968, 13.883908], [8.193998, 0.524709, 13.16676], [1.180832, 4.50209, 12.469938], [8.193998, 3.015369, 11.765321], [1.179077, 1.534159, 11.022452], [8.193998, 5.504084, 10.3962], [1.181178, 4.056506, 9.548115], [8.193998, 2.504597, 9.050016], [1.179365, 1.097717, 7.892914], [8.193998, 4.998814, 7.755748]]}, "relaxed_by_dft_angstrom": {"symbols": ["Ta", "Ta", "Ta", "Ta", "Ta", "Ta", "Ta", "Ta", "Ta", "Ta", "Ta", "Ta", "Ta", "Ta", "Ta", "Ta", "Ta", "Ta", "Ta", "Ta", "Ta", "Ta", "Ta", "Ta", "Ta", "Ta", "Ta", "Ta", "Ta", "Ta", "Ta", "Ta", "Ta", "Ta", "Ta", "Ta", "Ta", "Ta", "Ta", "Ta", "Ta", "Ta", "Ta", "Ta", "Ta", "Ta", "Ta", "Ta", "Ta", "Ta", "Ta", "Ta", "Ta", "Tc", "Ta", "Ta", "Ta", "Ta", "Ta", "Ta", "Ta", "Ta", "Ta", "Ta", "Ta", "Ta", "Ta", "Ta", "Ta", "Ta", "Ta", "Ta", "Ta", "Ta", "Ta", "Ta", "Ta", "Ta", "Ta", "Ta"], "cell": [[9.348517, 0.0, 0.0], [0.0, 5.481054, 0.0], [0.0, 0.0, 28.438871]], "positions": [[5.859325, 3.280972, 22.026005], [8.193998, 1.690973, 22.137846], [5.862171, 0.289781, 23.29838], [8.193998, 4.208962, 23.801714], [5.85525, 2.762171, 24.658934], [8.193998, 1.249936, 25.283215], [5.862928, 5.25386, 26.014504], [8.193998, 3.765837, 26.720658], [5.863868, 2.260855, 27.417846], [8.193998, 0.78312, 28.182571], [1.208323, 4.749462, 0.353932], [3.51974, 3.257714, 1.085358], [1.133285, 1.744958, 1.791311], [3.51974, 0.279741, 2.475471], [1.138052, 4.302959, 3.192888], [3.51974, 2.78392, 3.827302], [1.202296, 1.327683, 4.690751], [3.51974, 5.249737, 5.18436], [1.176272, 3.844164, 6.306349], [3.51974, 2.266164, 6.457322], [5.856229, 0.534332, 20.684729], [3.51974, 4.426385, 20.550843], [5.857078, 3.023656, 19.410633], [3.51974, 1.465393, 18.904274], [5.85704, 0.016525, 18.052448], [3.51974, 3.985567, 17.433202], [5.858042, 2.508532, 16.690655], [3.51974, 1.018433, 15.989553], [5.858824, 4.99776, 15.287537], [3.51974, 3.515411, 14.577579], [5.859058, 2.010093, 13.883292], [3.51974, 0.527182, 13.175061], [5.860463, 4.507172, 12.469653], [3.51974, 3.018194, 11.778281], [5.860781, 1.540268, 11.025529], [3.51974, 5.507056, 10.417261], [5.858215, 4.063731, 9.551057], [3.51974, 2.500182, 9.069588], [5.858846, 1.105066, 7.916179], [3.51974, 4.997705, 7.79333], [1.180154, 3.280972, 22.026005], [3.51974, 1.693582, 22.133922], [1.177308, 0.289781, 23.29838], [3.51974, 4.208998, 23.786128], [1.184229, 2.762171, 24.658934], [3.51974, 1.244871, 25.263611], [1.176551, 5.25386, 26.014504], [3.51974, 3.761204, 26.703605], [1.175612, 2.260855, 27.417846], [3.51974, 0.784699, 28.11771], [5.831156, 4.749462, 0.353932], [8.193998, 3.342331, 1.079751], [5.906194, 1.744958, 1.791311], [8.193998, 0.277999, 2.462011], [5.901428, 4.302959, 3.192888], [8.193998, 2.698785, 3.790655], [5.837183, 1.327683, 4.690751], [8.193998, 5.239543, 5.090218], [5.863207, 3.844164, 6.306349], [8.193998, 2.244718, 6.426865], [1.18325, 0.534332, 20.684729], [8.193998, 4.431137, 20.561794], [1.182401, 3.023656, 19.410633], [8.193998, 1.465993, 18.906106], [1.182439, 0.016525, 18.052448], [8.193998, 3.986597, 17.43495], [1.181438, 2.508532, 16.690655], [8.193998, 1.018751, 15.989373], [1.180655, 4.99776, 15.287537], [8.193998, 3.515479, 14.574982], [1.180421, 2.010093, 13.883292], [8.193998, 0.528615, 13.166888], [1.179016, 4.507172, 12.469653], [8.193998, 3.02007, 11.7596], [1.178698, 1.540268, 11.025529], [8.193998, 5.512569, 10.388333], [1.181265, 4.063731, 9.551057], [8.193998, 2.515882, 9.041538], [1.180633, 1.105066, 7.916179], [8.193998, 5.000913, 7.738663]]}}, {"cell": "Σ11(332) tilt boundary with one Tc", "site": "in place of one Ta, 0.1 Å from site 3, 12 neighbours at 2.55–3.33 Å and the next at 3.76", "energy_from_the_grain_eV": 0.151, "k_mesh": [4, 6, 1], "energy_eV": -791003.6336782825, "stress_GPa": [[-0.7631, -0.0, -0.0], [-0.0, 0.5255, 0.2559], [-0.0, 0.2559, 1.1261]], "total_site_moment_bohr_magnetons": 0.0, "start_made_by": "relaxation in the learned potential PET-OMat", "start_angstrom": {"symbols": ["Ta", "Ta", "Ta", "Ta", "Ta", "Ta", "Ta", "Ta", "Ta", "Ta", "Ta", "Ta", "Ta", "Ta", "Ta", "Ta", "Ta", "Ta", "Ta", "Ta", "Ta", "Ta", "Ta", "Ta", "Ta", "Ta", "Ta", "Ta", "Ta", "Ta", "Ta", "Ta", "Ta", "Ta", "Ta", "Ta", "Ta", "Ta", "Ta", "Ta", "Ta", "Ta", "Ta", "Ta", "Ta", "Ta", "Ta", "Ta", "Ta", "Ta", "Ta", "Ta", "Ta", "Ta", "Ta", "Ta", "Ta", "Tc", "Ta", "Ta", "Ta", "Ta", "Ta", "Ta", "Ta", "Ta", "Ta", "Ta", "Ta", "Ta", "Ta", "Ta", "Ta", "Ta", "Ta", "Ta", "Ta", "Ta", "Ta", "Ta"], "cell": [[9.348517, 0.0, 0.0], [0.0, 5.481054, 0.0], [0.0, 0.0, 28.438871]], "positions": [[5.856652, 3.28907, 22.023749], [8.193999, 1.70241, 22.126788], [5.8561, 0.303999, 23.296605], [8.193999, 4.227302, 23.786859], [5.858391, 2.780084, 24.653156], [8.193999, 1.267391, 25.259488], [5.860221, 5.274446, 26.014309], [8.193999, 3.781659, 26.709366], [5.857379, 2.285743, 27.415474], [8.193999, 0.800416, 28.128891], [1.17157, 4.77982, 0.377309], [3.51974, 3.295064, 1.082296], [1.171127, 1.786462, 1.78869], [3.51974, 0.309188, 2.487967], [1.203867, 4.290961, 3.197552], [3.51974, 2.789655, 3.861388], [1.137948, 1.318188, 4.672262], [3.51974, 5.278994, 5.197221], [1.160014, 3.88202, 6.246916], [3.51974, 2.285809, 6.481949], [5.85791, 0.531855, 20.683541], [3.51974, 4.426046, 20.549787], [5.857406, 3.014739, 19.407951], [3.51974, 1.455279, 18.900696], [5.857663, 0.003914, 18.04956], [3.51974, 3.971285, 17.433321], [5.858124, 2.491391, 16.688302], [3.51974, 0.999198, 15.988187], [5.858415, 4.976546, 15.285312], [3.51974, 3.491557, 14.576067], [5.859248, 1.983446, 13.881875], [3.51974, 0.498559, 13.173489], [5.860563, 4.478455, 12.466561], [3.51974, 2.987612, 11.782208], [5.862181, 1.507508, 11.02206], [3.51974, 5.471827, 10.418123], [5.864068, 4.032855, 9.542155], [3.51974, 2.461869, 9.083741], [5.855915, 1.082938, 7.910691], [3.51974, 4.960013, 7.794757], [1.182829, 3.28907, 22.023749], [3.51974, 1.700768, 22.129282], [1.18338, 0.303999, 23.296605], [3.51974, 4.223987, 23.789791], [1.181089, 2.780084, 24.653156], [3.51974, 1.265498, 25.262727], [1.179259, 5.274446, 26.014309], [3.51974, 3.781071, 26.703825], [1.182101, 2.285743, 27.415474], [3.51974, 0.796152, 28.121187], [5.86791, 4.77982, 0.377309], [8.193999, 3.29116, 1.09773], [5.868353, 1.786462, 1.78869], [8.193999, 0.306139, 2.560053], [5.835613, 4.290961, 3.197552], [8.193999, 2.876602, 3.860499], [5.901532, 1.318188, 4.672262], [8.193999, 5.321356, 5.192642], [5.879466, 3.88202, 6.246916], [8.193999, 2.244419, 6.447706], [1.18157, 0.531855, 20.683541], [8.193999, 4.423933, 20.543866], [1.182074, 3.014739, 19.407951], [8.193999, 1.455157, 18.897749], [1.181817, 0.003914, 18.04956], [8.193999, 3.972105, 17.430032], [1.181356, 2.491391, 16.688302], [8.193999, 1.000238, 15.98268], [1.181065, 4.976546, 15.285312], [8.193999, 3.493841, 14.56845], [1.180232, 1.983446, 13.881875], [8.193999, 0.501077, 13.158943], [1.178917, 4.478455, 12.466561], [8.193999, 2.993194, 11.75924], [1.177299, 1.507508, 11.02206], [8.193999, 5.475705, 10.382574], [1.175412, 4.032855, 9.542155], [8.193999, 2.484923, 9.050124], [1.183565, 1.082938, 7.910691], [8.193999, 4.981003, 7.696949]]}, "relaxed_by_dft_angstrom": {"symbols": ["Ta", "Ta", "Ta", "Ta", "Ta", "Ta", "Ta", "Ta", "Ta", "Ta", "Ta", "Ta", "Ta", "Ta", "Ta", "Ta", "Ta", "Ta", "Ta", "Ta", "Ta", "Ta", "Ta", "Ta", "Ta", "Ta", "Ta", "Ta", "Ta", "Ta", "Ta", "Ta", "Ta", "Ta", "Ta", "Ta", "Ta", "Ta", "Ta", "Ta", "Ta", "Ta", "Ta", "Ta", "Ta", "Ta", "Ta", "Ta", "Ta", "Ta", "Ta", "Ta", "Ta", "Ta", "Ta", "Ta", "Ta", "Tc", "Ta", "Ta", "Ta", "Ta", "Ta", "Ta", "Ta", "Ta", "Ta", "Ta", "Ta", "Ta", "Ta", "Ta", "Ta", "Ta", "Ta", "Ta", "Ta", "Ta", "Ta", "Ta"], "cell": [[9.348517, 0.0, 0.0], [0.0, 5.481054, 0.0], [0.0, 0.0, 28.438871]], "positions": [[5.856257, 3.286826, 22.0209], [8.193999, 1.700586, 22.135373], [5.856284, 0.302248, 23.293778], [8.193999, 4.224805, 23.791667], [5.859317, 2.777214, 24.651176], [8.193999, 1.268868, 25.26557], [5.859579, 5.272891, 26.013283], [8.193999, 3.782223, 26.71298], [5.856066, 2.285468, 27.418119], [8.193999, 0.805356, 28.129863], [1.175026, 4.788121, 0.383052], [3.51974, 3.294788, 1.080578], [1.172728, 1.800911, 1.799335], [3.51974, 0.311716, 2.486905], [1.205465, 4.297162, 3.205072], [3.51974, 2.787576, 3.863846], [1.144713, 1.319353, 4.669333], [3.51974, 5.277813, 5.205536], [1.159043, 3.882721, 6.217333], [3.51974, 2.290018, 6.494802], [5.858032, 0.53432, 20.680058], [3.51974, 4.430022, 20.553121], [5.857582, 3.018611, 19.407147], [3.51974, 1.460617, 18.902404], [5.856811, 0.006598, 18.048009], [3.51974, 3.974195, 17.429508], [5.858035, 2.493915, 16.68709], [3.51974, 1.00036, 15.987269], [5.858137, 4.977771, 15.284702], [3.51974, 3.491848, 14.576086], [5.85913, 1.985284, 13.878595], [3.51974, 0.499558, 13.173604], [5.858089, 4.478247, 12.461502], [3.51974, 2.984005, 11.782218], [5.86305, 1.507208, 11.016613], [3.51974, 5.457315, 10.421396], [5.866945, 4.02814, 9.529164], [3.51974, 2.441381, 9.092429], [5.85924, 1.067021, 7.88447], [3.51974, 4.959596, 7.800526], [1.183223, 3.286826, 22.0209], [3.51974, 1.699459, 22.135516], [1.183196, 0.302248, 23.293778], [3.51974, 4.223529, 23.792551], [1.180163, 2.777214, 24.651176], [3.51974, 1.266757, 25.262805], [1.179901, 5.272891, 26.013283], [3.51974, 3.782327, 26.703141], [1.183414, 2.285468, 27.418119], [3.51974, 0.795184, 28.118953], [5.864455, 4.788121, 0.383052], [8.193999, 3.304419, 1.099836], [5.866752, 1.800911, 1.799335], [8.193999, 0.318709, 2.557635], [5.834015, 4.297162, 3.205072], [8.193999, 2.883529, 3.860639], [5.894767, 1.319353, 4.669333], [8.193999, 5.330946, 5.193729], [5.880437, 3.882721, 6.217333], [8.193999, 2.249175, 6.454172], [1.181449, 0.53432, 20.680058], [8.193999, 4.427292, 20.553455], [1.181898, 3.018611, 19.407147], [8.193999, 1.456578, 18.898443], [1.182669, 0.006598, 18.048009], [8.193999, 3.97353, 17.429505], [1.181445, 2.493915, 16.68709], [8.193999, 0.999276, 15.984198], [1.181343, 4.977771, 15.284702], [8.193999, 3.493675, 14.57345], [1.18035, 1.985284, 13.878595], [8.193999, 0.499689, 13.162436], [1.181391, 4.478247, 12.461502], [8.193999, 2.99103, 11.764553], [1.17643, 1.507208, 11.016613], [8.193999, 5.466705, 10.392671], [1.172535, 4.02814, 9.529164], [8.193999, 2.458428, 9.066838], [1.18024, 1.067021, 7.88447], [8.193999, 4.955402, 7.719028]]}}, {"cell": "clean Σ5(310) tilt boundary", "k_mesh": [3, 3, 2], "energy_eV": -1073966.1591123475, "stress_GPa": [[4.445, -0.6152, -0.0], [-0.6152, 2.4712, -0.0], [-0.0, -0.0, -0.3537]], "total_site_moment_bohr_magnetons": 0.0, "start_made_by": "relaxation in the learned potential PET-OMat", "start_angstrom": {"symbols": ["Ta", "Ta", "Ta", "Ta", "Ta", "Ta", "Ta", "Ta", "Ta", "Ta", "Ta", "Ta", "Ta", "Ta", "Ta", "Ta", "Ta", "Ta", "Ta", "Ta", "Ta", "Ta", "Ta", "Ta", "Ta", "Ta", "Ta", "Ta", "Ta", "Ta", "Ta", "Ta", "Ta", "Ta", "Ta", "Ta", "Ta", "Ta", "Ta", "Ta", "Ta", "Ta", "Ta", "Ta", "Ta", "Ta", "Ta", "Ta", "Ta", "Ta", "Ta", "Ta", "Ta", "Ta", "Ta", "Ta", "Ta", "Ta", "Ta", "Ta", "Ta", "Ta", "Ta", "Ta", "Ta", "Ta", "Ta", "Ta", "Ta", "Ta", "Ta", "Ta", "Ta", "Ta", "Ta", "Ta", "Ta", "Ta", "Ta", "Ta", "Ta", "Ta", "Ta", "Ta", "Ta", "Ta", "Ta", "Ta", "Ta", "Ta", "Ta", "Ta", "Ta", "Ta", "Ta", "Ta", "Ta", "Ta", "Ta", "Ta", "Ta", "Ta", "Ta", "Ta", "Ta", "Ta", "Ta", "Ta"], "cell": [[9.9156, 0.0, 0.0], [0.0, 10.45196, 0.0], [0.0, 0.0, 19.384134]], "positions": [[1.905677, 3.169323, 15.113275], [3.270764, 1.072866, 16.340495], [3.306898, 4.195458, 17.277204], [1.675744, 2.128927, 18.342843], [9.922451, 0.007897, 19.390489], [3.295758, 3.112848, 1.054], [1.664604, 1.046316, 2.11964], [1.700738, 4.168909, 3.056348], [3.065825, 2.072451, 4.283569], [1.079377, 0.556333, 13.975636], [4.097064, 3.685856, 12.748415], [2.480598, 1.582468, 11.811707], [2.502044, 4.741917, 10.746067], [0.833151, 2.620887, 9.698422], [2.469458, 0.499858, 8.650776], [2.490904, 3.659306, 7.585136], [0.874438, 1.555919, 6.648428], [3.892125, 4.685441, 5.421208], [3.558277, 8.395303, 15.113275], [4.923364, 6.298846, 16.340495], [4.959498, 9.421438, 17.277204], [3.328344, 7.354907, 18.342843], [1.659451, 5.233877, 19.390489], [4.948358, 8.338828, 1.054], [3.317204, 6.272296, 2.11964], [3.353338, 9.394889, 3.056348], [4.718425, 7.298431, 4.283569], [2.731977, 5.782313, 13.975636], [5.749664, 8.911836, 12.748415], [4.133198, 6.808448, 11.811707], [4.154644, 9.967897, 10.746067], [2.485751, 7.846867, 9.698422], [4.122058, 5.725838, 8.650776], [4.143504, 8.885286, 7.585136], [2.527038, 6.781899, 6.648428], [5.544725, 9.911421, 5.421208], [5.210877, 3.169323, 15.113275], [6.575964, 1.072866, 16.340495], [6.612098, 4.195458, 17.277204], [4.980944, 2.128927, 18.342843], [3.312051, 0.007897, 19.390489], [6.600958, 3.112848, 1.054], [4.969804, 1.046316, 2.11964], [5.005938, 4.168909, 3.056348], [6.371025, 2.072451, 4.283569], [4.384577, 0.556333, 13.975636], [7.402264, 3.685856, 12.748415], [5.785798, 1.582468, 11.811707], [5.807244, 4.741917, 10.746067], [4.138351, 2.620887, 9.698422], [5.774658, 0.499858, 8.650776], [5.796104, 3.659306, 7.585136], [4.179638, 1.555919, 6.648428], [7.197325, 4.685441, 5.421208], [6.863477, 8.395303, 15.113275], [8.228564, 6.298846, 16.340495], [8.264698, 9.421438, 17.277204], [6.633544, 7.354907, 18.342843], [4.964651, 5.233877, 19.390489], [8.253558, 8.338828, 1.054], [6.622404, 6.272296, 2.11964], [6.658538, 9.394889, 3.056348], [8.023625, 7.298431, 4.283569], [6.037177, 5.782313, 13.975636], [9.054864, 8.911836, 12.748415], [7.438398, 6.808448, 11.811707], [7.459844, 9.967897, 10.746067], [5.790951, 7.846867, 9.698422], [7.427258, 5.725838, 8.650776], [7.448704, 8.885286, 7.585136], [5.832238, 6.781899, 6.648428], [8.849925, 9.911421, 5.421208], [8.516077, 3.169323, 15.113275], [9.881164, 1.072866, 16.340495], [9.917298, 4.195458, 17.277204], [8.286144, 2.128927, 18.342843], [6.617251, 0.007897, 19.390489], [9.906158, 3.112848, 1.054], [8.275004, 1.046316, 2.11964], [8.311138, 4.168909, 3.056348], [9.676225, 2.072451, 4.283569], [7.689777, 0.556333, 13.975636], [0.791864, 3.685856, 12.748415], [9.090998, 1.582468, 11.811707], [9.112444, 4.741917, 10.746067], [7.443551, 2.620887, 9.698422], [9.079858, 0.499858, 8.650776], [9.101304, 3.659306, 7.585136], [7.484838, 1.555919, 6.648428], [0.586925, 4.685441, 5.421208], [0.253077, 8.395303, 15.113275], [1.618164, 6.298846, 16.340495], [1.654298, 9.421438, 17.277204], [0.023144, 7.354907, 18.342843], [8.269851, 5.233877, 19.390489], [1.643158, 8.338828, 1.054], [9.927604, 6.272296, 2.11964], [0.048138, 9.394889, 3.056348], [1.413225, 7.298431, 4.283569], [9.342377, 5.782313, 13.975636], [2.444464, 8.911836, 12.748415], [0.827998, 6.808448, 11.811707], [0.849444, 9.967897, 10.746067], [9.096151, 7.846867, 9.698422], [0.816858, 5.725838, 8.650776], [0.838304, 8.885286, 7.585136], [9.137438, 6.781899, 6.648428], [2.239525, 9.911421, 5.421208]]}, "relaxed_by_dft_angstrom": {"symbols": ["Ta", "Ta", "Ta", "Ta", "Ta", "Ta", "Ta", "Ta", "Ta", "Ta", "Ta", "Ta", "Ta", "Ta", "Ta", "Ta", "Ta", "Ta", "Ta", "Ta", "Ta", "Ta", "Ta", "Ta", "Ta", "Ta", "Ta", "Ta", "Ta", "Ta", "Ta", "Ta", "Ta", "Ta", "Ta", "Ta", "Ta", "Ta", "Ta", "Ta", "Ta", "Ta", "Ta", "Ta", "Ta", "Ta", "Ta", "Ta", "Ta", "Ta", "Ta", "Ta", "Ta", "Ta", "Ta", "Ta", "Ta", "Ta", "Ta", "Ta", "Ta", "Ta", "Ta", "Ta", "Ta", "Ta", "Ta", "Ta", "Ta", "Ta", "Ta", "Ta", "Ta", "Ta", "Ta", "Ta", "Ta", "Ta", "Ta", "Ta", "Ta", "Ta", "Ta", "Ta", "Ta", "Ta", "Ta", "Ta", "Ta", "Ta", "Ta", "Ta", "Ta", "Ta", "Ta", "Ta", "Ta", "Ta", "Ta", "Ta", "Ta", "Ta", "Ta", "Ta", "Ta", "Ta", "Ta", "Ta"], "cell": [[9.9156, 0.0, 0.0], [0.0, 10.45196, 0.0], [0.0, 0.0, 19.384134]], "positions": [[1.894236, 3.07881, 15.076923], [3.283706, 1.064273, 16.367725], [3.313852, 4.16955, 17.258926], [1.668382, 2.124021, 18.364263], [9.922451, 0.007897, 19.390489], [3.30312, 3.117753, 1.03258], [1.65765, 1.072225, 2.137918], [1.687796, 4.177501, 3.029118], [3.077266, 2.162964, 4.31992], [1.067936, 0.46582, 14.011987], [4.110006, 3.677263, 12.721185], [2.487552, 1.55656, 11.829985], [2.494682, 4.737011, 10.724647], [0.833151, 2.620887, 9.698422], [2.47682, 0.504763, 8.672196], [2.48395, 3.685215, 7.566859], [0.861496, 1.564511, 6.675658], [3.903566, 4.775954, 5.384856], [3.546836, 8.30479, 15.076923], [4.936306, 6.290253, 16.367725], [4.966452, 9.39553, 17.258926], [3.320982, 7.350001, 18.364263], [1.659451, 5.233877, 19.390489], [4.95572, 8.343733, 1.03258], [3.31025, 6.298205, 2.137918], [3.340396, 9.403481, 3.029118], [4.729866, 7.388944, 4.31992], [2.720536, 5.6918, 14.011987], [5.762606, 8.903243, 12.721185], [4.140152, 6.78254, 11.829985], [4.147282, 9.962991, 10.724647], [2.485751, 7.846867, 9.698422], [4.12942, 5.730743, 8.672196], [4.13655, 8.911195, 7.566859], [2.514096, 6.790491, 6.675658], [5.556166, 10.001934, 5.384856], [5.199436, 3.07881, 15.076923], [6.588906, 1.064273, 16.367725], [6.619052, 4.16955, 17.258926], [4.973582, 2.124021, 18.364263], [3.312051, 0.007897, 19.390489], [6.60832, 3.117753, 1.03258], [4.96285, 1.072225, 2.137918], [4.992996, 4.177501, 3.029118], [6.382466, 2.162964, 4.31992], [4.373136, 0.46582, 14.011987], [7.415206, 3.677263, 12.721185], [5.792752, 1.55656, 11.829985], [5.799882, 4.737011, 10.724647], [4.138351, 2.620887, 9.698422], [5.78202, 0.504763, 8.672196], [5.78915, 3.685215, 7.566859], [4.166696, 1.564511, 6.675658], [7.208766, 4.775954, 5.384856], [6.852036, 8.30479, 15.076923], [8.241506, 6.290253, 16.367725], [8.271652, 9.39553, 17.258926], [6.626182, 7.350001, 18.364263], [4.964651, 5.233877, 19.390489], [8.26092, 8.343733, 1.03258], [6.61545, 6.298205, 2.137918], [6.645596, 9.403481, 3.029118], [8.035066, 7.388944, 4.31992], [6.025736, 5.6918, 14.011987], [9.067806, 8.903243, 12.721185], [7.445352, 6.78254, 11.829985], [7.452482, 9.962991, 10.724647], [5.790951, 7.846867, 9.698422], [7.43462, 5.730743, 8.672196], [7.44175, 8.911195, 7.566859], [5.819296, 6.790491, 6.675658], [8.861366, 10.001934, 5.384856], [8.504636, 3.07881, 15.076923], [9.894106, 1.064273, 16.367725], [9.924252, 4.16955, 17.258926], [8.278782, 2.124021, 18.364263], [6.617251, 0.007897, 19.390489], [9.91352, 3.117753, 1.03258], [8.26805, 1.072225, 2.137918], [8.298196, 4.177501, 3.029118], [9.687666, 2.162964, 4.31992], [7.678336, 0.46582, 14.011987], [0.804806, 3.677263, 12.721185], [9.097952, 1.55656, 11.829985], [9.105082, 4.737011, 10.724647], [7.443551, 2.620887, 9.698422], [9.08722, 0.504763, 8.672196], [9.09435, 3.685215, 7.566859], [7.471896, 1.564511, 6.675658], [0.598366, 4.775954, 5.384856], [0.241636, 8.30479, 15.076923], [1.631106, 6.290253, 16.367725], [1.661252, 9.39553, 17.258926], [0.015782, 7.350001, 18.364263], [8.269851, 5.233877, 19.390489], [1.65052, 8.343733, 1.03258], [9.92065, 6.298205, 2.137918], [0.035196, 9.403481, 3.029118], [1.424666, 7.388944, 4.31992], [9.330936, 5.6918, 14.011987], [2.457406, 8.903243, 12.721185], [0.834952, 6.78254, 11.829985], [0.842082, 9.962991, 10.724647], [9.096151, 7.846867, 9.698422], [0.82422, 5.730743, 8.672196], [0.83135, 8.911195, 7.566859], [9.124496, 6.790491, 6.675658], [2.250966, 10.001934, 5.384856]]}}, {"cell": "Σ5(310) tilt boundary with one Tc", "site": "in place of one Ta, 0.1 Å from site 2, 13 neighbours at 2.57–3.44 Å and the next at 4.50", "energy_from_the_grain_eV": -0.009, "k_mesh": [3, 3, 2], "energy_eV": -1069432.5735889317, "stress_GPa": [[4.4401, -0.5376, -0.0676], [-0.5376, 2.6356, 0.0937], [-0.0676, 0.0937, 0.1846]], "total_site_moment_bohr_magnetons": 0.0, "start_made_by": "relaxation in the learned potential PET-OMat", "start_angstrom": {"symbols": ["Ta", "Ta", "Ta", "Ta", "Ta", "Ta", "Ta", "Ta", "Ta", "Ta", "Ta", "Ta", "Ta", "Ta", "Ta", "Ta", "Tc", "Ta", "Ta", "Ta", "Ta", "Ta", "Ta", "Ta", "Ta", "Ta", "Ta", "Ta", "Ta", "Ta", "Ta", "Ta", "Ta", "Ta", "Ta", "Ta", "Ta", "Ta", "Ta", "Ta", "Ta", "Ta", "Ta", "Ta", "Ta", "Ta", "Ta", "Ta", "Ta", "Ta", "Ta", "Ta", "Ta", "Ta", "Ta", "Ta", "Ta", "Ta", "Ta", "Ta", "Ta", "Ta", "Ta", "Ta", "Ta", "Ta", "Ta", "Ta", "Ta", "Ta", "Ta", "Ta", "Ta", "Ta", "Ta", "Ta", "Ta", "Ta", "Ta", "Ta", "Ta", "Ta", "Ta", "Ta", "Ta", "Ta", "Ta", "Ta", "Ta", "Ta", "Ta", "Ta", "Ta", "Ta", "Ta", "Ta", "Ta", "Ta", "Ta", "Ta", "Ta", "Ta", "Ta", "Ta", "Ta", "Ta", "Ta", "Ta"], "cell": [[9.9156, 0.0, 0.0], [0.0, 10.45196, 0.0], [0.0, 0.0, 19.384134]], "positions": [[1.890292, 3.089404, 15.078547], [3.2828, 1.072594, 16.371721], [3.31289, 4.175771, 17.265759], [1.666089, 2.129899, 18.375742], [9.918792, 0.01549, 19.401958], [3.302403, 3.130383, 1.032109], [1.673987, 1.076213, 2.167383], [1.68032, 4.207192, 3.006938], [2.9721, 2.270797, 4.375135], [1.07016, 0.465222, 14.015444], [4.110531, 3.674986, 12.718131], [2.497529, 1.544261, 11.825222], [2.500418, 4.728571, 10.712211], [0.834592, 2.625052, 9.734438], [2.458652, 0.519904, 8.634484], [2.463605, 3.622923, 7.527943], [0.845266, 1.586507, 6.744288], [3.974343, 4.770619, 5.42036], [3.539981, 8.316717, 15.085902], [4.937494, 6.2988, 16.372316], [4.962448, 9.404287, 17.271562], [3.32017, 7.362526, 18.378619], [1.656985, 5.249112, 19.404726], [4.937986, 8.358639, 1.057668], [3.303643, 6.331717, 2.154274], [3.349445, 9.405991, 3.112724], [4.83679, 7.354763, 4.286714], [2.720743, 5.700884, 14.015282], [5.759318, 8.896115, 12.722496], [4.140087, 6.775672, 11.818067], [4.149125, 9.956702, 10.713699], [2.489552, 7.850423, 9.688461], [4.119387, 5.717196, 8.658573], [4.109509, 8.922304, 7.541424], [2.519556, 6.771613, 6.651102], [5.669663, 9.949841, 5.426411], [5.199662, 3.084364, 15.078841], [6.587017, 1.069492, 16.373409], [6.6178, 4.17629, 17.263299], [4.970767, 2.128967, 18.373253], [3.308435, 0.019004, 19.407105], [6.610821, 3.120006, 1.045856], [4.934246, 1.084987, 2.164007], [4.990969, 4.198503, 3.023539], [6.359453, 2.188379, 4.336178], [4.373553, 0.46943, 14.012692], [7.414728, 3.670068, 12.722336], [5.792717, 1.54796, 11.825854], [5.800802, 4.72654, 10.722019], [4.134156, 2.609998, 9.688669], [5.781909, 0.492009, 8.660747], [5.800133, 3.657483, 7.563621], [4.188282, 1.529211, 6.635456], [7.199194, 4.789538, 5.391688], [6.844364, 8.311158, 15.084005], [8.243472, 6.297789, 16.366528], [8.26972, 9.401066, 17.26408], [6.625066, 7.35664, 18.366951], [4.964032, 5.242779, 19.394961], [8.257348, 8.350537, 1.026994], [6.63689, 6.294576, 2.129068], [6.644663, 9.423552, 3.017314], [8.028197, 7.400862, 4.328797], [6.027138, 5.692127, 14.014717], [9.066556, 8.894546, 12.725838], [7.447807, 6.773728, 11.828532], [7.454285, 9.95468, 10.72636], [5.786555, 7.839425, 9.700071], [7.442413, 5.706164, 8.677599], [7.458931, 8.892138, 7.59116], [5.821226, 6.792043, 6.69659], [8.913032, 9.959059, 5.425206], [8.50596, 3.080228, 15.081116], [9.895975, 1.070012, 16.375334], [9.921626, 4.178252, 17.264259], [8.275378, 2.129536, 18.373829], [6.610807, 0.017082, 19.406781], [9.90411, 3.119961, 1.041981], [8.255762, 1.097543, 2.157127], [8.318943, 4.152359, 3.056124], [9.787476, 2.131343, 4.417953], [7.674873, 0.465167, 14.01305], [0.808257, 3.668509, 12.712763], [9.096003, 1.54423, 11.830428], [9.101686, 4.727066, 10.720686], [7.451137, 2.606944, 9.693388], [9.11472, 0.5078, 8.650148], [9.122119, 3.634958, 7.545124], [7.474349, 1.546282, 6.6603], [0.630167, 4.7936, 5.373761], [0.249239, 8.305846, 15.080209], [1.634489, 6.297913, 16.377377], [1.659255, 9.404612, 17.270488], [0.015157, 7.360195, 18.372806], [8.270398, 5.238971, 19.397423], [1.662887, 8.364776, 1.059959], [9.913052, 6.313271, 2.152584], [0.011938, 9.445708, 3.026642], [1.361936, 7.493649, 4.351535], [9.348174, 5.685239, 14.019504], [2.458425, 8.897159, 12.718616], [0.836815, 6.775844, 11.822373], [0.841787, 9.960035, 10.720805], [9.098396, 7.839191, 9.705675], [0.834273, 5.701523, 8.660012], [0.845521, 8.871444, 7.57634], [9.124251, 6.76255, 6.681549], [2.090649, 10.188155, 5.41645]]}, "relaxed_by_dft_angstrom": {"symbols": ["Ta", "Ta", "Ta", "Ta", "Ta", "Ta", "Ta", "Ta", "Ta", "Ta", "Ta", "Ta", "Ta", "Ta", "Ta", "Ta", "Tc", "Ta", "Ta", "Ta", "Ta", "Ta", "Ta", "Ta", "Ta", "Ta", "Ta", "Ta", "Ta", "Ta", "Ta", "Ta", "Ta", "Ta", "Ta", "Ta", "Ta", "Ta", "Ta", "Ta", "Ta", "Ta", "Ta", "Ta", "Ta", "Ta", "Ta", "Ta", "Ta", "Ta", "Ta", "Ta", "Ta", "Ta", "Ta", "Ta", "Ta", "Ta", "Ta", "Ta", "Ta", "Ta", "Ta", "Ta", "Ta", "Ta", "Ta", "Ta", "Ta", "Ta", "Ta", "Ta", "Ta", "Ta", "Ta", "Ta", "Ta", "Ta", "Ta", "Ta", "Ta", "Ta", "Ta", "Ta", "Ta", "Ta", "Ta", "Ta", "Ta", "Ta", "Ta", "Ta", "Ta", "Ta", "Ta", "Ta", "Ta", "Ta", "Ta", "Ta", "Ta", "Ta", "Ta", "Ta", "Ta", "Ta", "Ta", "Ta"], "cell": [[9.9156, 0.0, 0.0], [0.0, 10.45196, 0.0], [0.0, 0.0, 19.384134]], "positions": [[1.77471, 3.157317, 15.121059], [3.258801, 1.091481, 16.32054], [3.322099, 4.168746, 17.260347], [1.682045, 2.136887, 18.364805], [9.931869, 0.015641, 19.400086], [3.305417, 3.127846, 1.02381], [1.691586, 1.062425, 2.147334], [1.678501, 4.206526, 2.99534], [2.962018, 2.237848, 4.350758], [0.979899, 0.504277, 14.000331], [4.091831, 3.687643, 12.739909], [2.51344, 1.532487, 11.847195], [2.504437, 4.726463, 10.712965], [0.83228, 2.625248, 9.741457], [2.456457, 0.520696, 8.625001], [2.473754, 3.606552, 7.548292], [0.836856, 1.604783, 6.738514], [4.040677, 4.706336, 5.461153], [3.597894, 8.299786, 15.086008], [4.94714, 6.294188, 16.403973], [4.934028, 9.432159, 17.292722], [3.32258, 7.367083, 18.397408], [1.657624, 5.257999, 19.408752], [4.929311, 8.356129, 1.076302], [3.301348, 6.335485, 2.169722], [3.373275, 9.399884, 3.164547], [4.925346, 7.289209, 4.26631], [2.660117, 5.748166, 13.982552], [5.773147, 8.875313, 12.681017], [4.11011, 6.790515, 11.801166], [4.130247, 9.957671, 10.704325], [2.489269, 7.851001, 9.675879], [4.108157, 5.71024, 8.648554], [4.090973, 8.931449, 7.517504], [2.541618, 6.77187, 6.618868], [5.725768, 9.918699, 5.42813], [5.255614, 3.049297, 15.064812], [6.604258, 1.051194, 16.385614], [6.636623, 4.178105, 17.257107], [4.963754, 2.134466, 18.360649], [3.313746, 0.023565, 19.410306], [6.616265, 3.12402, 1.056731], [4.923644, 1.086879, 2.169228], [4.968912, 4.208442, 3.021624], [6.344361, 2.197616, 4.338037], [4.47739, 0.418436, 14.017776], [7.400837, 3.686394, 12.751048], [5.776679, 1.570375, 11.806682], [5.795303, 4.731755, 10.734914], [4.133098, 2.601351, 9.687946], [5.771461, 0.483161, 8.645135], [5.807199, 3.642701, 7.587909], [4.204029, 1.533954, 6.60984], [7.127085, 4.815135, 5.393416], [6.735614, 8.377056, 15.111756], [8.219537, 6.321311, 16.321175], [8.27928, 9.394313, 17.260677], [6.639194, 7.36598, 18.359335], [4.972325, 5.240071, 19.393719], [8.266702, 8.355868, 1.020513], [6.659886, 6.270097, 2.108173], [6.646221, 9.426977, 2.994192], [8.005479, 7.405787, 4.30644], [5.940481, 5.727472, 13.998837], [9.049282, 8.905123, 12.738422], [7.46962, 6.753384, 11.84771], [7.463139, 9.957682, 10.715904], [5.783528, 7.834975, 9.696602], [7.454228, 5.703764, 8.677135], [7.481039, 8.87998, 7.602592], [5.806557, 6.807197, 6.717533], [8.941804, 9.940651, 5.461339], [8.551862, 3.064349, 15.088245], [9.904311, 1.066198, 16.407972], [9.894746, 4.208436, 17.285263], [8.275375, 2.135752, 18.389483], [6.604729, 0.023549, 19.41104], [9.898804, 3.125769, 1.05382], [8.250901, 1.108458, 2.157862], [8.352522, 4.158814, 3.096217], [9.818552, 2.090568, 4.396539], [7.608546, 0.511674, 13.974328], [0.820949, 3.648498, 12.693194], [9.068551, 1.560984, 11.814318], [9.09783, 4.72276, 10.722298], [7.447013, 2.610633, 9.690282], [9.106608, 0.515403, 8.645678], [9.118167, 3.634572, 7.531694], [7.466139, 1.540577, 6.656195], [0.685909, 4.761431, 5.390424], [0.300537, 8.280806, 15.064185], [1.649737, 6.287144, 16.390279], [1.682374, 9.408462, 17.265441], [0.013117, 7.369914, 18.364549], [8.273803, 5.244294, 19.395231], [1.673171, 8.36747, 1.077542], [9.909461, 6.31762, 2.145409], [0.005245, 9.474489, 3.029648], [1.304606, 7.487645, 4.350744], [9.446367, 5.642447, 14.032879], [2.440863, 8.914108, 12.748483], [0.827696, 6.797229, 11.809162], [0.841571, 9.963634, 10.727202], [9.099812, 7.825885, 9.708711], [0.833452, 5.696727, 8.641648], [0.847278, 8.849252, 7.593803], [9.126014, 6.754369, 6.656889], [2.043555, 10.170637, 5.445549]]}}, {"cell": "Σ5(310) tilt boundary with one Tc", "site": "in place of one Ta, 0.0 Å from site 4, with like sites only 2.81 Å apart, 14 neighbours at 2.69–3.49 Å and the next at 4.53", "energy_from_the_grain_eV": 0.023, "k_mesh": [3, 3, 2], "energy_eV": -1069432.5459151622, "stress_GPa": [[4.631, -0.5787, -0.0393], [-0.5787, 2.7474, -0.0202], [-0.0393, -0.0202, 0.009]], "total_site_moment_bohr_magnetons": 0.0, "start_made_by": "relaxation in the learned potential PET-OMat", "start_angstrom": {"symbols": ["Ta", "Ta", "Ta", "Ta", "Ta", "Ta", "Ta", "Ta", "Ta", "Ta", "Ta", "Ta", "Ta", "Ta", "Ta", "Ta", "Ta", "Ta", "Ta", "Ta", "Ta", "Ta", "Ta", "Ta", "Ta", "Ta", "Ta", "Ta", "Ta", "Ta", "Ta", "Ta", "Ta", "Ta", "Ta", "Ta", "Ta", "Ta", "Ta", "Ta", "Ta", "Ta", "Ta", "Ta", "Ta", "Ta", "Ta", "Ta", "Ta", "Ta", "Ta", "Ta", "Ta", "Ta", "Ta", "Ta", "Ta", "Ta", "Ta", "Ta", "Ta", "Ta", "Ta", "Ta", "Ta", "Ta", "Tc", "Ta", "Ta", "Ta", "Ta", "Ta", "Ta", "Ta", "Ta", "Ta", "Ta", "Ta", "Ta", "Ta", "Ta", "Ta", "Ta", "Ta", "Ta", "Ta", "Ta", "Ta", "Ta", "Ta", "Ta", "Ta", "Ta", "Ta", "Ta", "Ta", "Ta", "Ta", "Ta", "Ta", "Ta", "Ta", "Ta", "Ta", "Ta", "Ta", "Ta", "Ta"], "cell": [[9.9156, 0.0, 0.0], [0.0, 10.45196, 0.0], [0.0, 0.0, 19.384134]], "positions": [[1.88095, 3.092968, 15.088994], [3.285329, 1.07182, 16.352301], [3.298316, 4.184099, 17.265372], [1.674088, 2.13281, 18.369525], [9.921894, 0.019645, 19.395645], [3.297833, 3.128842, 1.036443], [1.656079, 1.085124, 2.141878], [1.686735, 4.188742, 3.038619], [3.078653, 2.169962, 4.330631], [0.992107, 0.503097, 13.989829], [4.122942, 3.646693, 12.710699], [2.494999, 1.54267, 11.840234], [2.492717, 4.726418, 10.73649], [0.836363, 2.613356, 9.702813], [2.479428, 0.496345, 8.681876], [2.487373, 3.678427, 7.576527], [0.862203, 1.555426, 6.690371], [3.938313, 4.757713, 5.410762], [3.649888, 8.256664, 15.041297], [4.948015, 6.284045, 16.392707], [4.965421, 9.412145, 17.255751], [3.314505, 7.361149, 18.366201], [1.655747, 5.248612, 19.397405], [4.953081, 8.35705, 1.037227], [3.301929, 6.315228, 2.145279], [3.338196, 9.414793, 3.03345], [4.721931, 7.402664, 4.33534], [2.764497, 5.650164, 14.027571], [5.822025, 8.921941, 12.654225], [4.132935, 6.786908, 11.841542], [4.123129, 9.948935, 10.729953], [2.487759, 7.831423, 9.711241], [4.133287, 5.725518, 8.685955], [4.140268, 8.902428, 7.579925], [2.51918, 6.775957, 6.679804], [5.56161, 10.005553, 5.404018], [5.162375, 3.098781, 15.094055], [6.587466, 1.086411, 16.368494], [6.625058, 4.174369, 17.265908], [4.968877, 2.132926, 18.363994], [3.309668, 0.015668, 19.388992], [6.606395, 3.129096, 1.038972], [4.961506, 1.083215, 2.142063], [4.987274, 4.194014, 3.028018], [6.356751, 2.188431, 4.339578], [4.435916, 0.436523, 14.020406], [7.404926, 3.655084, 12.737223], [5.843088, 1.493497, 11.802124], [5.800269, 4.725862, 10.736981], [4.139284, 2.607897, 9.711082], [5.81471, 0.478302, 8.718053], [5.794971, 3.666407, 7.578776], [4.16587, 1.555645, 6.693447], [7.222197, 4.773809, 5.407296], [6.848217, 8.322226, 15.056189], [8.238451, 6.306682, 16.371012], [8.265691, 9.413658, 17.260519], [6.630396, 7.36534, 18.375978], [4.961338, 5.24522, 19.399004], [8.257663, 8.356589, 1.036961], [6.613157, 6.312968, 2.145132], [6.642748, 9.416068, 3.037021], [8.026357, 7.402451, 4.335428], [5.990781, 5.716082, 14.006874], [9.025756, 8.924859, 12.650092], [7.447793, 6.748889, 11.832956], [7.451154, 9.94704, 10.70004], [5.818211, 7.872497, 9.714749], [7.436996, 5.729622, 8.683989], [7.443111, 8.895286, 7.550715], [5.816309, 6.783454, 6.686853], [8.895708, 9.997682, 5.408293], [8.525157, 3.087759, 15.088033], [9.909041, 1.072513, 16.388982], [9.924125, 4.190002, 17.267159], [8.273263, 2.139212, 18.376708], [6.61606, 0.020377, 19.397828], [9.911313, 3.131235, 1.041963], [8.262144, 1.088925, 2.148333], [8.295422, 4.188813, 3.038207], [9.687104, 2.176814, 4.334743], [7.757895, 0.467682, 14.06414], [0.789289, 3.657304, 12.727712], [9.055904, 1.51107, 11.780181], [9.10694, 4.725882, 10.739148], [7.442577, 2.63799, 9.690438], [9.055767, 0.478844, 8.7172], [9.100807, 3.670887, 7.575681], [7.475316, 1.55054, 6.682888], [0.605911, 4.77524, 5.40502], [0.176136, 8.353069, 15.07017], [1.625896, 6.324097, 16.345201], [1.676512, 9.393838, 17.242107], [0.01905, 7.365519, 18.359187], [8.269026, 5.246932, 19.397408], [1.648988, 8.356671, 1.031061], [9.918227, 6.310807, 2.145195], [0.029595, 9.417013, 3.026238], [1.401047, 7.414775, 4.340283], [9.325904, 5.719129, 14.014153], [2.44585, 8.911176, 12.762261], [0.844101, 6.774008, 11.841187], [0.867137, 9.951736, 10.728901], [9.06939, 7.871831, 9.717277], [0.823933, 5.727583, 8.6872], [0.8396, 8.902578, 7.58262], [9.130237, 6.788487, 6.685976], [2.258108, 10.002898, 5.39968]]}, "relaxed_by_dft_angstrom": {"symbols": ["Ta", "Ta", "Ta", "Ta", "Ta", "Ta", "Ta", "Ta", "Ta", "Ta", "Ta", "Ta", "Ta", "Ta", "Ta", "Ta", "Ta", "Ta", "Ta", "Ta", "Ta", "Ta", "Ta", "Ta", "Ta", "Ta", "Ta", "Ta", "Ta", "Ta", "Ta", "Ta", "Ta", "Ta", "Ta", "Ta", "Ta", "Ta", "Ta", "Ta", "Ta", "Ta", "Ta", "Ta", "Ta", "Ta", "Ta", "Ta", "Ta", "Ta", "Ta", "Ta", "Ta", "Ta", "Ta", "Ta", "Ta", "Ta", "Ta", "Ta", "Ta", "Ta", "Ta", "Ta", "Ta", "Ta", "Tc", "Ta", "Ta", "Ta", "Ta", "Ta", "Ta", "Ta", "Ta", "Ta", "Ta", "Ta", "Ta", "Ta", "Ta", "Ta", "Ta", "Ta", "Ta", "Ta", "Ta", "Ta", "Ta", "Ta", "Ta", "Ta", "Ta", "Ta", "Ta", "Ta", "Ta", "Ta", "Ta", "Ta", "Ta", "Ta", "Ta", "Ta", "Ta", "Ta", "Ta", "Ta"], "cell": [[9.9156, 0.0, 0.0], [0.0, 10.45196, 0.0], [0.0, 0.0, 19.384134]], "positions": [[1.808566, 3.155824, 15.127954], [3.270915, 1.077331, 16.331942], [3.295363, 4.185959, 17.278696], [1.694259, 2.128261, 18.368703], [9.936447, 0.011604, 19.392375], [3.30694, 3.121215, 1.034462], [1.683081, 1.070491, 2.132529], [1.709481, 4.171882, 3.054308], [3.125823, 2.131032, 4.314177], [0.899013, 0.557963, 13.962483], [4.12225, 3.659782, 12.692546], [2.494819, 1.541343, 11.854064], [2.484902, 4.733599, 10.720784], [0.818135, 2.620205, 9.701538], [2.474299, 0.504682, 8.689429], [2.470983, 3.691973, 7.573329], [0.838928, 1.559305, 6.718875], [4.001244, 4.713156, 5.429551], [3.730239, 8.237873, 15.043002], [4.972088, 6.263645, 16.413129], [4.966516, 9.426397, 17.272304], [3.323725, 7.355883, 18.370714], [1.665422, 5.247346, 19.404616], [4.963836, 8.348009, 1.045596], [3.296834, 6.319976, 2.15616], [3.351557, 9.397861, 3.058351], [4.782033, 7.367573, 4.32107], [2.766895, 5.679397, 14.001426], [5.817812, 8.891601, 12.656724], [4.104033, 6.813543, 11.808789], [4.105958, 9.95667, 10.742316], [2.469219, 7.845747, 9.709766], [4.118668, 5.740744, 8.683899], [4.116874, 8.911856, 7.579183], [2.518984, 6.769661, 6.653603], [5.515029, 10.025276, 5.382947], [5.12576, 3.102924, 15.088445], [6.591427, 1.088594, 16.358582], [6.656288, 4.15666, 17.240556], [4.975388, 2.130874, 18.354407], [3.32312, 0.006272, 19.387246], [6.623835, 3.123485, 1.037134], [4.976977, 1.060924, 2.136642], [4.98875, 4.205882, 3.009089], [6.28242, 2.215591, 4.355184], [4.501258, 0.414584, 14.027289], [7.364738, 3.65727, 12.784614], [5.840315, 1.496324, 11.795624], [5.803406, 4.735991, 10.743404], [4.136133, 2.606819, 9.713643], [5.819451, 0.479147, 8.717839], [5.802747, 3.665182, 7.592553], [4.158959, 1.567278, 6.707174], [7.16748, 4.792526, 5.396656], [6.795186, 8.365857, 15.089453], [8.23473, 6.311102, 16.341806], [8.263143, 9.411288, 17.268799], [6.650093, 7.358417, 18.365698], [4.977772, 5.239516, 19.392782], [8.265416, 8.346614, 1.030084], [6.642509, 6.297259, 2.132103], [6.661848, 9.399631, 3.044908], [8.078207, 7.364477, 4.302111], [5.887896, 5.756897, 13.973012], [9.01143, 8.939464, 12.646993], [7.456774, 6.736073, 11.860107], [7.44445, 9.945485, 10.708772], [5.809091, 7.882372, 9.710971], [7.426874, 5.748788, 8.695281], [7.426237, 8.905372, 7.537417], [5.797657, 6.791739, 6.7078], [8.959882, 9.948155, 5.424318], [8.632798, 3.034473, 15.081436], [9.936442, 1.043405, 16.413349], [9.921209, 4.207169, 17.286823], [8.281835, 2.133274, 18.37999], [6.624607, 0.020054, 19.400398], [9.921994, 3.122119, 1.054051], [8.256448, 1.092999, 2.161659], [8.311049, 4.16951, 3.063827], [9.746962, 2.142194, 4.328497], [7.738311, 0.48248, 14.039378], [0.806322, 3.638004, 12.70785], [9.024751, 1.540702, 11.773706], [9.08637, 4.734911, 10.741153], [7.436913, 2.657065, 9.687302], [9.038317, 0.486293, 8.712413], [9.070465, 3.688723, 7.572459], [7.488216, 1.537614, 6.654093], [0.557238, 4.803291, 5.387856], [0.172729, 8.342493, 15.051748], [1.62995, 6.319269, 16.334776], [1.706337, 9.374838, 17.226984], [0.02685, 7.361332, 18.350751], [8.280484, 5.236722, 19.39277], [1.665758, 8.350254, 1.03266], [9.936483, 6.286578, 2.137285], [0.028313, 9.427618, 3.00635], [1.3415, 7.441562, 4.343033], [9.406313, 5.654227, 14.029168], [2.415246, 8.92474, 12.801858], [0.833274, 6.78702, 11.835655], [0.868877, 9.96758, 10.75089], [9.053304, 7.886036, 9.725532], [0.814034, 5.741967, 8.682953], [0.846114, 8.896523, 7.605343], [9.106948, 6.808475, 6.690476], [2.217355, 10.02011, 5.401332]]}}, {"cell": "Σ5(310) tilt boundary with one Tc", "site": "in place of one Ta, 0.1 Å from site 3, 8 neighbours at 2.71–2.82 Å and the next at 3.28", "energy_from_the_grain_eV": 0.14, "k_mesh": [3, 3, 2], "energy_eV": -1069432.4263309583, "stress_GPa": [[4.2764, -0.3771, -0.2358], [-0.3771, 2.5824, 0.0688], [-0.2358, 0.0688, 0.126]], "total_site_moment_bohr_magnetons": 0.0, "start_made_by": "relaxation in the learned potential PET-OMat", "start_angstrom": {"symbols": ["Ta", "Ta", "Ta", "Ta", "Ta", "Ta", "Ta", "Ta", "Ta", "Ta", "Ta", "Ta", "Ta", "Ta", "Ta", "Ta", "Ta", "Ta", "Ta", "Ta", "Ta", "Ta", "Ta", "Ta", "Ta", "Ta", "Ta", "Ta", "Ta", "Ta", "Ta", "Ta", "Ta", "Ta", "Ta", "Ta", "Ta", "Ta", "Ta", "Ta", "Ta", "Ta", "Ta", "Ta", "Ta", "Ta", "Ta", "Ta", "Ta", "Ta", "Ta", "Ta", "Ta", "Ta", "Ta", "Ta", "Ta", "Ta", "Ta", "Ta", "Ta", "Ta", "Ta", "Ta", "Ta", "Tc", "Ta", "Ta", "Ta", "Ta", "Ta", "Ta", "Ta", "Ta", "Ta", "Ta", "Ta", "Ta", "Ta", "Ta", "Ta", "Ta", "Ta", "Ta", "Ta", "Ta", "Ta", "Ta", "Ta", "Ta", "Ta", "Ta", "Ta", "Ta", "Ta", "Ta", "Ta", "Ta", "Ta", "Ta", "Ta", "Ta", "Ta", "Ta", "Ta", "Ta", "Ta", "Ta"], "cell": [[9.9156, 0.0, 0.0], [0.0, 10.45196, 0.0], [0.0, 0.0, 19.384134]], "positions": [[1.964364, 3.022949, 15.061634], [3.293397, 1.049811, 16.369678], [3.305425, 4.180197, 17.252782], [1.674599, 2.12108, 18.368576], [9.922337, 0.010301, 19.398134], [3.302013, 3.121254, 1.035664], [1.65613, 1.077234, 2.142667], [1.68515, 4.181916, 3.035259], [3.076569, 2.169337, 4.333405], [0.999912, 0.470624, 13.995725], [4.14567, 3.673873, 12.702767], [2.486002, 1.558742, 11.857491], [2.48775, 4.729086, 10.744527], [0.835439, 2.622894, 9.719678], [2.481139, 0.502907, 8.69258], [2.489697, 3.684926, 7.587166], [0.868103, 1.563782, 6.691416], [3.911118, 4.776583, 5.402203], [3.617455, 8.242363, 15.062856], [4.951943, 6.266953, 16.371544], [4.960768, 9.402297, 17.270614], [3.312127, 7.343179, 18.354969], [1.65821, 5.235992, 19.387353], [4.952473, 8.344592, 1.037242], [3.305691, 6.301977, 2.140983], [3.334448, 9.408156, 3.030217], [4.716319, 7.404285, 4.333221], [2.804702, 5.624347, 14.035028], [5.823928, 8.850189, 12.69779], [4.118197, 6.79385, 11.835608], [4.14403, 9.961813, 10.744217], [2.488377, 7.846978, 9.711797], [4.133562, 5.734109, 8.684945], [4.144748, 8.909435, 7.58423], [2.518992, 6.792447, 6.687179], [5.552273, 10.010562, 5.393928], [5.189682, 3.102857, 15.073168], [6.588439, 1.083211, 16.365286], [6.630381, 4.167049, 17.262884], [4.975831, 2.128919, 18.367642], [3.308596, 0.005525, 19.392581], [6.607383, 3.121975, 1.03956], [4.961595, 1.076681, 2.14639], [4.988983, 4.183865, 3.034969], [6.380068, 2.176206, 4.332862], [4.406592, 0.428427, 14.018651], [7.402239, 3.664646, 12.749531], [5.802521, 1.550997, 11.840821], [5.836103, 4.78247, 10.739363], [4.141169, 2.622403, 9.716832], [5.783786, 0.502667, 8.68299], [5.793635, 3.687419, 7.584793], [4.171286, 1.566117, 6.693366], [7.225246, 4.773764, 5.402119], [6.817521, 8.339381, 15.120723], [8.250386, 6.284153, 16.364577], [8.257121, 9.40859, 17.278194], [6.623338, 7.352311, 18.371963], [4.961165, 5.236179, 19.395784], [8.257122, 8.34565, 1.038281], [6.612055, 6.303713, 2.144703], [6.642207, 9.40785, 3.037584], [8.031125, 7.397673, 4.332371], [6.022562, 5.788774, 13.916099], [9.00812, 8.828617, 12.681628], [7.442532, 6.800157, 11.765503], [7.456485, 9.990352, 10.705396], [5.819768, 7.838969, 9.722123], [7.439924, 5.725015, 8.657429], [7.446622, 8.911806, 7.574441], [5.822649, 6.791854, 6.678786], [8.875511, 10.003266, 5.396705], [8.538492, 3.097493, 15.072855], [9.897829, 1.065636, 16.378695], [9.940983, 4.166628, 17.260305], [8.278283, 2.130882, 18.372185], [6.615189, 0.013729, 19.403123], [9.913104, 3.12297, 1.036349], [8.267032, 1.077581, 2.147409], [8.297866, 4.183612, 3.034592], [9.687427, 2.170666, 4.333159], [7.712068, 0.454064, 14.025263], [0.794541, 3.706416, 12.768527], [9.102008, 1.571739, 11.84011], [9.08253, 4.777772, 10.764834], [7.451078, 2.632345, 9.712704], [9.096147, 0.503137, 8.68288], [9.104701, 3.685707, 7.590296], [7.478951, 1.565452, 6.687467], [0.61209, 4.771641, 5.405855], [0.141997, 8.352198, 15.096248], [1.609588, 6.30566, 16.326411], [1.66654, 9.38028, 17.248989], [0.020221, 7.348224, 18.352692], [8.269585, 5.238048, 19.392031], [1.647763, 8.343563, 1.028698], [9.919175, 6.302644, 2.139283], [0.031949, 9.405489, 3.030599], [1.418803, 7.394675, 4.332348], [9.160965, 5.797677, 13.905819], [2.455783, 8.916284, 12.758815], [0.876759, 6.773349, 11.85304], [0.85021, 9.958462, 10.744863], [9.075213, 7.831159, 9.734279], [0.826892, 5.732126, 8.693768], [0.838925, 8.909731, 7.58845], [9.135995, 6.793684, 6.684911], [2.25947, 9.999894, 5.396595]]}, "relaxed_by_dft_angstrom": {"symbols": ["Ta", "Ta", "Ta", "Ta", "Ta", "Ta", "Ta", "Ta", "Ta", "Ta", "Ta", "Ta", "Ta", "Ta", "Ta", "Ta", "Ta", "Ta", "Ta", "Ta", "Ta", "Ta", "Ta", "Ta", "Ta", "Ta", "Ta", "Ta", "Ta", "Ta", "Ta", "Ta", "Ta", "Ta", "Ta", "Ta", "Ta", "Ta", "Ta", "Ta", "Ta", "Ta", "Ta", "Ta", "Ta", "Ta", "Ta", "Ta", "Ta", "Ta", "Ta", "Ta", "Ta", "Ta", "Ta", "Ta", "Ta", "Ta", "Ta", "Ta", "Ta", "Ta", "Ta", "Ta", "Ta", "Tc", "Ta", "Ta", "Ta", "Ta", "Ta", "Ta", "Ta", "Ta", "Ta", "Ta", "Ta", "Ta", "Ta", "Ta", "Ta", "Ta", "Ta", "Ta", "Ta", "Ta", "Ta", "Ta", "Ta", "Ta", "Ta", "Ta", "Ta", "Ta", "Ta", "Ta", "Ta", "Ta", "Ta", "Ta", "Ta", "Ta", "Ta", "Ta", "Ta", "Ta", "Ta", "Ta"], "cell": [[9.9156, 0.0, 0.0], [0.0, 10.45196, 0.0], [0.0, 0.0, 19.384134]], "positions": [[2.030596, 3.011308, 15.061691], [3.330989, 1.052834, 16.404766], [3.296403, 4.207385, 17.280954], [1.699289, 2.133145, 18.385887], [9.941354, 0.019773, 19.399449], [3.304315, 3.123725, 1.053427], [1.671187, 1.086788, 2.150324], [1.736776, 4.165187, 3.109042], [3.235384, 2.079947, 4.280619], [0.845799, 0.551352, 13.917847], [4.141294, 3.638565, 12.671894], [2.437306, 1.572208, 11.841942], [2.452752, 4.731375, 10.747915], [0.81171, 2.641956, 9.71232], [2.451541, 0.505825, 8.704639], [2.446016, 3.708833, 7.564122], [0.870176, 1.557169, 6.67829], [4.029936, 4.723409, 5.424224], [3.735641, 8.208306, 15.063113], [5.00249, 6.228425, 16.400086], [4.993289, 9.409161, 17.290143], [3.322468, 7.34865, 18.340391], [1.681691, 5.239673, 19.387221], [4.980573, 8.340482, 1.052929], [3.298631, 6.306968, 2.151406], [3.338283, 9.423188, 3.027949], [4.691583, 7.418536, 4.34251], [2.904425, 5.599762, 14.028708], [5.801864, 8.841107, 12.721605], [4.06598, 6.825276, 11.815307], [4.118122, 9.952641, 10.770047], [2.465717, 7.843751, 9.723727], [4.110013, 5.731103, 8.670167], [4.13686, 8.884317, 7.606061], [2.528504, 6.776119, 6.647268], [5.429155, 10.063167, 5.39353], [5.103624, 3.166563, 15.09619], [6.574439, 1.103618, 16.325466], [6.684822, 4.153239, 17.240736], [5.012409, 2.138645, 18.357797], [3.335083, 0.002886, 19.390135], [6.634674, 3.122119, 1.019911], [5.016071, 1.043997, 2.119225], [4.999378, 4.196767, 2.998414], [6.330452, 2.182952, 4.319699], [4.309341, 0.444142, 13.982496], [7.347339, 3.6511, 12.791957], [5.789522, 1.527646, 11.841741], [5.82244, 4.788198, 10.74427], [4.119122, 2.627667, 9.717594], [5.775076, 0.500321, 8.68118], [5.809354, 3.670745, 7.607359], [4.132557, 1.598195, 6.732039], [7.274898, 4.722478, 5.432174], [6.834442, 8.332057, 15.14724], [8.292821, 6.284148, 16.399082], [8.247437, 9.438782, 17.301527], [6.650829, 7.358715, 18.381616], [4.980867, 5.243588, 19.398645], [8.263781, 8.341084, 1.050048], [6.62859, 6.311057, 2.141677], [6.688312, 9.388714, 3.105205], [8.178724, 7.310514, 4.279652], [5.910559, 5.821218, 13.870693], [8.996574, 8.809536, 12.657919], [7.395607, 6.818745, 11.750588], [7.428312, 9.994928, 10.701581], [5.799766, 7.842157, 9.718703], [7.4171, 5.72059, 8.656521], [7.404689, 8.931192, 7.554314], [5.829055, 6.77784, 6.671797], [8.973192, 9.954526, 5.414956], [8.649346, 3.017639, 15.042801], [9.954833, 1.034774, 16.402885], [9.984088, 4.170743, 17.249408], [8.299205, 2.135118, 18.355288], [6.639937, 0.014974, 19.405017], [9.948724, 3.123202, 1.053731], [8.265175, 1.079477, 2.154087], [8.296241, 4.203267, 3.021189], [9.643076, 2.199178, 4.342632], [7.758531, 0.416539, 14.003562], [0.752396, 3.720379, 12.80765], [9.060753, 1.606578, 11.813197], [9.061583, 4.787186, 10.791092], [7.432453, 2.629014, 9.715426], [9.077095, 0.506056, 8.665597], [9.098419, 3.665751, 7.600366], [7.485825, 1.547621, 6.65326], [0.463349, 4.844097, 5.38846], [0.033778, 8.413063, 15.12729], [1.609634, 6.319619, 16.269875], [1.703971, 9.369778, 17.225773], [0.061484, 7.358704, 18.331998], [8.30264, 5.232578, 19.377589], [1.671251, 8.347181, 1.013435], [9.975325, 6.268144, 2.111509], [0.037104, 9.420144, 2.995717], [1.351579, 7.421074, 4.326615], [8.991476, 5.839419, 13.855149], [2.396462, 8.9095, 12.824941], [0.865835, 6.764996, 11.891296], [0.837024, 9.961001, 10.760046], [9.053236, 7.835433, 9.734435], [0.822125, 5.735074, 8.69628], [0.855165, 8.894387, 7.61803], [9.101815, 6.831342, 6.723994], [2.308654, 9.956032, 5.434334]]}}, {"cell": "clean Σ5(210) tilt boundary", "k_mesh": [3, 5, 2], "energy_eV": -835308.8032134116, "stress_GPa": [[0.7953, 0.0157, -0.1755], [0.0157, 1.0416, 0.3076], [-0.1755, 0.3076, 0.9779]], "total_site_moment_bohr_magnetons": 0.0, "start_made_by": "relaxation in the learned potential PET-OMat", "start_angstrom": {"symbols": ["Ta", "Ta", "Ta", "Ta", "Ta", "Ta", "Ta", "Ta", "Ta", "Ta", "Ta", "Ta", "Ta", "Ta", "Ta", "Ta", "Ta", "Ta", "Ta", "Ta", "Ta", "Ta", "Ta", "Ta", "Ta", "Ta", "Ta", "Ta", "Ta", "Ta", "Ta", "Ta", "Ta", "Ta", "Ta", "Ta", "Ta", "Ta", "Ta", "Ta", "Ta", "Ta", "Ta", "Ta", "Ta", "Ta", "Ta", "Ta", "Ta", "Ta", "Ta", "Ta", "Ta", "Ta", "Ta", "Ta", "Ta", "Ta", "Ta", "Ta", "Ta", "Ta", "Ta", "Ta", "Ta", "Ta", "Ta", "Ta", "Ta", "Ta", "Ta", "Ta", "Ta", "Ta", "Ta", "Ta", "Ta", "Ta", "Ta", "Ta", "Ta", "Ta", "Ta", "Ta"], "cell": [[9.9156, 0.0, 0.0], [0.0, 7.390652, -0.0], [-0.110173, -1.354953, 21.16825]], "positions": [[2.331821, 5.720113, 16.46456], [0.707757, 3.437848, 17.27122], [2.367544, 1.198331, 17.72173], [0.707716, -0.966713, 18.577754], [2.358245, 4.180233, 19.387665], [0.709623, 1.94522, 20.054784], [2.362654, -0.242961, 20.779695], [0.817582, 6.259807, 0.418793], [2.470614, 4.071626, 1.143704], [0.821991, 1.836613, 1.810823], [2.47252, 6.983559, 2.620734], [0.812692, 4.818515, 3.476759], [2.47248, 2.578999, 3.927269], [0.848415, 0.296733, 4.733928], [2.388651, 2.924441, 15.149951], [0.732901, 0.554519, 15.19056], [2.448808, 5.698879, 13.828199], [0.764346, 3.420771, 13.027837], [2.407358, 1.151519, 12.613244], [0.765947, 6.351472, 11.695096], [2.420421, 4.150055, 10.894097], [0.759815, 1.866792, 10.304392], [2.41429, -0.334626, 9.503392], [0.772878, 4.865328, 8.585244], [2.41589, 2.596075, 8.170651], [0.731429, 0.317967, 7.370289], [2.447335, 5.462327, 6.007928], [0.791585, 3.092405, 6.048538], [5.637021, 5.720113, 16.46456], [4.012957, 3.437848, 17.27122], [5.672744, 1.198331, 17.72173], [4.012916, -0.966713, 18.577754], [5.663445, 4.180233, 19.387665], [4.014823, 1.94522, 20.054784], [5.667854, -0.242961, 20.779695], [4.122782, 6.259807, 0.418793], [5.775814, 4.071626, 1.143704], [4.127191, 1.836613, 1.810823], [5.77772, 6.983559, 2.620734], [4.117892, 4.818515, 3.476759], [5.77768, 2.578999, 3.927269], [4.153615, 0.296733, 4.733928], [5.693851, 2.924441, 15.149951], [4.038101, 0.554519, 15.19056], [5.754008, 5.698879, 13.828199], [4.069546, 3.420771, 13.027837], [5.712558, 1.151519, 12.613244], [4.071147, 6.351472, 11.695096], [5.725621, 4.150055, 10.894097], [4.065015, 1.866792, 10.304392], [5.71949, -0.334626, 9.503392], [4.078078, 4.865328, 8.585244], [5.72109, 2.596075, 8.170651], [4.036629, 0.317967, 7.370289], [5.752535, 5.462327, 6.007928], [4.096785, 3.092405, 6.048538], [8.942221, 5.720113, 16.46456], [7.318157, 3.437848, 17.27122], [8.977944, 1.198331, 17.72173], [7.318116, -0.966713, 18.577754], [8.968645, 4.180233, 19.387665], [7.320023, 1.94522, 20.054784], [8.973054, -0.242961, 20.779695], [7.427982, 6.259807, 0.418793], [9.081014, 4.071626, 1.143704], [7.432391, 1.836613, 1.810823], [9.08292, 6.983559, 2.620734], [7.423092, 4.818515, 3.476759], [9.08288, 2.578999, 3.927269], [7.458815, 0.296733, 4.733928], [8.999051, 2.924441, 15.149951], [7.343301, 0.554519, 15.19056], [9.059208, 5.698879, 13.828199], [7.374746, 3.420771, 13.027837], [9.017758, 1.151519, 12.613244], [7.376347, 6.351472, 11.695096], [9.030821, 4.150055, 10.894097], [7.370215, 1.866792, 10.304392], [9.02469, -0.334626, 9.503392], [7.383278, 4.865328, 8.585244], [9.02629, 2.596075, 8.170651], [7.341829, 0.317967, 7.370289], [9.057735, 5.462327, 6.007928], [7.401985, 3.092405, 6.048538]]}, "relaxed_by_dft_angstrom": {"symbols": ["Ta", "Ta", "Ta", "Ta", "Ta", "Ta", "Ta", "Ta", "Ta", "Ta", "Ta", "Ta", "Ta", "Ta", "Ta", "Ta", "Ta", "Ta", "Ta", "Ta", "Ta", "Ta", "Ta", "Ta", "Ta", "Ta", "Ta", "Ta", "Ta", "Ta", "Ta", "Ta", "Ta", "Ta", "Ta", "Ta", "Ta", "Ta", "Ta", "Ta", "Ta", "Ta", "Ta", "Ta", "Ta", "Ta", "Ta", "Ta", "Ta", "Ta", "Ta", "Ta", "Ta", "Ta", "Ta", "Ta", "Ta", "Ta", "Ta", "Ta", "Ta", "Ta", "Ta", "Ta", "Ta", "Ta", "Ta", "Ta", "Ta", "Ta", "Ta", "Ta", "Ta", "Ta", "Ta", "Ta", "Ta", "Ta", "Ta", "Ta", "Ta", "Ta", "Ta", "Ta"], "cell": [[9.9156, 0.0, 0.0], [0.0, 7.390652, 0.0], [-0.110173, -1.354953, 21.16825]], "positions": [[2.364726, 5.75536, 16.463257], [0.719216, 3.47511, 17.212908], [2.372584, 1.212873, 17.732911], [0.716067, -0.950375, 18.573926], [2.365039, 4.183487, 19.363281], [0.711628, 1.952813, 20.061091], [2.363083, -0.239271, 20.784407], [0.817154, 6.256117, 0.414081], [2.468608, 4.064034, 1.137398], [0.815198, 1.833359, 1.835207], [2.464169, 6.967221, 2.624562], [0.807653, 4.803973, 3.465577], [2.461021, 2.541736, 3.985581], [0.815511, 0.261486, 4.735232], [2.391079, 2.833322, 15.153283], [0.73687, 0.506057, 15.173899], [2.424393, 5.732761, 13.83112], [0.758031, 3.450797, 13.090516], [2.407962, 1.176406, 12.5863], [0.762352, 6.370511, 11.702015], [2.417459, 4.134384, 10.928939], [0.762777, 1.882463, 10.269549], [2.417885, -0.353665, 9.496474], [0.772275, 4.84044, 8.612188], [2.422205, 2.56605, 8.107973], [0.755844, 0.284086, 7.367368], [2.443366, 5.51079, 6.024589], [0.789157, 3.183525, 6.045205], [5.669926, 5.75536, 16.463257], [4.024416, 3.47511, 17.212908], [5.677784, 1.212873, 17.732911], [4.021267, -0.950375, 18.573926], [5.670239, 4.183487, 19.363281], [4.016828, 1.952813, 20.061091], [5.668283, -0.239271, 20.784407], [4.122354, 6.256117, 0.414081], [5.773808, 4.064034, 1.137398], [4.120398, 1.833359, 1.835207], [5.769369, 6.967221, 2.624562], [4.112853, 4.803973, 3.465577], [5.766221, 2.541736, 3.985581], [4.120711, 0.261486, 4.735232], [5.696279, 2.833322, 15.153283], [4.04207, 0.506057, 15.173899], [5.729593, 5.732761, 13.83112], [4.063231, 3.450797, 13.090516], [5.713162, 1.176406, 12.5863], [4.067552, 6.370511, 11.702015], [5.722659, 4.134384, 10.928939], [4.067977, 1.882463, 10.269549], [5.723085, -0.353665, 9.496474], [4.077475, 4.84044, 8.612188], [5.727405, 2.56605, 8.107973], [4.061044, 0.284086, 7.367368], [5.748566, 5.51079, 6.024589], [4.094357, 3.183525, 6.045205], [8.975126, 5.75536, 16.463257], [7.329616, 3.47511, 17.212908], [8.982984, 1.212873, 17.732911], [7.326467, -0.950375, 18.573926], [8.975439, 4.183487, 19.363281], [7.322028, 1.952813, 20.061091], [8.973483, -0.239271, 20.784407], [7.427554, 6.256117, 0.414081], [9.079008, 4.064034, 1.137398], [7.425598, 1.833359, 1.835207], [9.074569, 6.967221, 2.624562], [7.418053, 4.803973, 3.465577], [9.071421, 2.541736, 3.985581], [7.425911, 0.261486, 4.735232], [9.001479, 2.833322, 15.153283], [7.34727, 0.506057, 15.173899], [9.034793, 5.732761, 13.83112], [7.368431, 3.450797, 13.090516], [9.018362, 1.176406, 12.5863], [7.372752, 6.370511, 11.702015], [9.027859, 4.134384, 10.928939], [7.373177, 1.882463, 10.269549], [9.028285, -0.353665, 9.496474], [7.382675, 4.84044, 8.612188], [9.032605, 2.56605, 8.107973], [7.366244, 0.284086, 7.367368], [9.053766, 5.51079, 6.024589], [7.399557, 3.183525, 6.045205]]}}, {"cell": "Σ5(210) tilt boundary with one Tc", "site": "in place of one Ta, 0.1 Å from site 4, 8 neighbours at 2.60–2.86 Å and the next at 3.20", "energy_from_the_grain_eV": -0.117, "k_mesh": [3, 5, 2], "energy_eV": -830775.3292109071, "stress_GPa": [[1.5491, 0.0085, -0.1894], [0.0085, 1.4777, 0.3504], [-0.1894, 0.3504, 1.4262]], "total_site_moment_bohr_magnetons": 0.0, "start_made_by": "relaxation in the learned potential PET-OMat", "start_angstrom": {"symbols": ["Ta", "Tc", "Ta", "Ta", "Ta", "Ta", "Ta", "Ta", "Ta", "Ta", "Ta", "Ta", "Ta", "Ta", "Ta", "Ta", "Ta", "Ta", "Ta", "Ta", "Ta", "Ta", "Ta", "Ta", "Ta", "Ta", "Ta", "Ta", "Ta", "Ta", "Ta", "Ta", "Ta", "Ta", "Ta", "Ta", "Ta", "Ta", "Ta", "Ta", "Ta", "Ta", "Ta", "Ta", "Ta", "Ta", "Ta", "Ta", "Ta", "Ta", "Ta", "Ta", "Ta", "Ta", "Ta", "Ta", "Ta", "Ta", "Ta", "Ta", "Ta", "Ta", "Ta", "Ta", "Ta", "Ta", "Ta", "Ta", "Ta", "Ta", "Ta", "Ta", "Ta", "Ta", "Ta", "Ta", "Ta", "Ta", "Ta", "Ta", "Ta", "Ta", "Ta", "Ta"], "cell": [[9.9156, 0.0, 0.0], [0.0, 7.390652, 0.0], [-0.110173, -1.354953, 21.16825]], "positions": [[2.293302, 5.714836, 16.487875], [0.718223, 3.481839, 17.244241], [2.340375, 1.253654, 17.7471], [0.715046, -0.925528, 18.596862], [2.331669, 4.170539, 19.325307], [0.710474, 1.938023, 20.110273], [2.371451, -0.251188, 20.7818], [0.814863, 6.24834, 0.405958], [2.473416, 4.067647, 1.136458], [0.813347, 1.826873, 1.837921], [2.463962, 6.963842, 2.622566], [0.807755, 4.799974, 3.465505], [2.461222, 2.537004, 3.988207], [0.810717, 0.260031, 4.732836], [2.288976, 2.872687, 15.210841], [0.742273, 0.472633, 15.116024], [2.456757, 5.735504, 13.855126], [0.766962, 3.45809, 13.074194], [2.420792, 1.177284, 12.596466], [0.770608, 6.380425, 11.721562], [2.433873, 4.137558, 10.936561], [0.769144, 1.882176, 10.280701], [2.423131, -0.35256, 9.505378], [0.777662, 4.8421, 8.617941], [2.429565, 2.566988, 8.115716], [0.766318, 0.285818, 7.370829], [2.446468, 5.51003, 6.028206], [0.793052, 3.184725, 6.051233], [5.666088, 5.771289, 16.455214], [4.019858, 3.485691, 17.197656], [5.676275, 1.224131, 17.735324], [4.013642, -0.941156, 18.558187], [5.667589, 4.185574, 19.352], [4.008728, 1.956813, 20.052785], [5.666762, -0.240969, 20.773758], [4.122777, 6.256207, 0.401336], [5.772782, 4.063772, 1.130071], [4.119281, 1.830391, 1.833752], [5.767422, 6.967281, 2.619608], [4.113119, 4.801774, 3.463892], [5.765673, 2.540171, 3.985902], [4.117817, 0.259449, 4.73531], [5.697588, 2.807013, 15.154029], [4.022088, 0.511096, 15.21984], [5.745653, 5.728027, 13.834848], [4.054463, 3.445673, 13.122969], [5.718573, 1.181459, 12.608481], [4.076417, 6.369344, 11.710858], [5.730332, 4.128273, 10.952113], [4.077399, 1.883979, 10.282652], [5.729898, -0.352622, 9.504177], [4.084891, 4.840097, 8.62478], [5.734559, 2.566567, 8.116346], [4.072011, 0.284763, 7.372463], [5.751542, 5.507663, 6.033893], [4.097721, 3.182547, 6.051636], [9.029751, 5.726044, 16.486163], [7.330723, 3.484175, 17.198072], [9.015048, 1.256368, 17.746634], [7.329034, -0.939675, 18.557746], [9.00531, 4.171816, 19.326254], [7.327935, 1.957889, 20.053129], [8.96128, -0.251044, 20.781985], [7.423701, 6.25603, 0.401841], [9.072055, 4.067381, 1.136554], [7.422955, 1.830276, 1.834033], [9.071203, 6.963625, 2.623367], [7.418052, 4.801503, 3.46379], [9.070607, 2.536769, 3.988726], [7.41827, 0.259157, 4.735471], [9.110919, 2.877867, 15.21562], [7.371802, 0.511406, 15.224989], [9.030193, 5.734466, 13.849718], [7.389794, 3.44389, 13.125227], [9.016171, 1.178342, 12.596995], [7.378387, 6.369669, 11.710382], [9.024956, 4.137207, 10.937227], [7.377495, 1.883919, 10.282498], [9.037119, -0.352337, 9.505551], [7.386336, 4.840266, 8.62407], [9.039859, 2.567098, 8.115685], [7.378581, 0.28479, 7.372831], [9.056897, 5.510181, 6.02453], [7.402622, 3.182497, 6.051804]]}, "relaxed_by_dft_angstrom": {"symbols": ["Ta", "Tc", "Ta", "Ta", "Ta", "Ta", "Ta", "Ta", "Ta", "Ta", "Ta", "Ta", "Ta", "Ta", "Ta", "Ta", "Ta", "Ta", "Ta", "Ta", "Ta", "Ta", "Ta", "Ta", "Ta", "Ta", "Ta", "Ta", "Ta", "Ta", "Ta", "Ta", "Ta", "Ta", "Ta", "Ta", "Ta", "Ta", "Ta", "Ta", "Ta", "Ta", "Ta", "Ta", "Ta", "Ta", "Ta", "Ta", "Ta", "Ta", "Ta", "Ta", "Ta", "Ta", "Ta", "Ta", "Ta", "Ta", "Ta", "Ta", "Ta", "Ta", "Ta", "Ta", "Ta", "Ta", "Ta", "Ta", "Ta", "Ta", "Ta", "Ta", "Ta", "Ta", "Ta", "Ta", "Ta", "Ta", "Ta", "Ta", "Ta", "Ta", "Ta", "Ta"], "cell": [[9.9156, 0.0, 0.0], [0.0, 7.390652, 0.0], [-0.110173, -1.354953, 21.16825]], "positions": [[2.273848, 5.674818, 16.476985], [0.721025, 3.449109, 17.303312], [2.357612, 1.230336, 17.766146], [0.717525, -0.945548, 18.592537], [2.339638, 4.162221, 19.335805], [0.713676, 1.928765, 20.115727], [2.375564, -0.257665, 20.775607], [0.818286, 6.247118, 0.414533], [2.475486, 4.061013, 1.139513], [0.816254, 1.82616, 1.839009], [2.466791, 6.966274, 2.619165], [0.808514, 4.802972, 3.466364], [2.460103, 2.539137, 3.993398], [0.815196, 0.264989, 4.728292], [2.261015, 2.892305, 15.250048], [0.741318, 0.499227, 15.074465], [2.441915, 5.761703, 13.834419], [0.761765, 3.465379, 13.06586], [2.420028, 1.193879, 12.586179], [0.766516, 6.390425, 11.700325], [2.435142, 4.144823, 10.943332], [0.768071, 1.893015, 10.275977], [2.425551, -0.346525, 9.491772], [0.7752, 4.851073, 8.626856], [2.429886, 2.583848, 8.116665], [0.767032, 0.305947, 7.364849], [2.44427, 5.520807, 6.057721], [0.792161, 3.198426, 6.054272], [5.671489, 5.738509, 16.437908], [4.030128, 3.464061, 17.206062], [5.678231, 1.193136, 17.738008], [4.013383, -0.964563, 18.549686], [5.671138, 4.178383, 19.347541], [4.016291, 1.947302, 20.047149], [5.669979, -0.250481, 20.764764], [4.123858, 6.24915, 0.399405], [5.77533, 4.058418, 1.131107], [4.121578, 1.828489, 1.830266], [5.770611, 6.963732, 2.613315], [4.112156, 4.800023, 3.464462], [5.76602, 2.540587, 3.985376], [4.120954, 0.259127, 4.729452], [5.697596, 2.789961, 15.147603], [4.010581, 0.511873, 15.218336], [5.727486, 5.71826, 13.825151], [4.042138, 3.455944, 13.131238], [5.71763, 1.195686, 12.610465], [4.072568, 6.376607, 11.702108], [5.726904, 4.133229, 10.963445], [4.074149, 1.89133, 10.281059], [5.728102, -0.343034, 9.498676], [4.083555, 4.846748, 8.629797], [5.733113, 2.583381, 8.117701], [4.076837, 0.300558, 7.364351], [5.749776, 5.516857, 6.044801], [4.098395, 3.191813, 6.048242], [9.052452, 5.676222, 16.472756], [7.326228, 3.461415, 17.206144], [9.003205, 1.23186, 17.765742], [7.336573, -0.963569, 18.549327], [9.004008, 4.162725, 19.335486], [7.32608, 1.947477, 20.047508], [8.964782, -0.257382, 20.77663], [7.429554, 6.248649, 0.399018], [9.075123, 4.060364, 1.139362], [7.426963, 1.828364, 1.830541], [9.074302, 6.965291, 2.619227], [7.420425, 4.799129, 3.463672], [9.072265, 2.538633, 3.994576], [7.422938, 0.258756, 4.729339], [9.134864, 2.892542, 15.252369], [7.384418, 0.512218, 15.22225], [9.019706, 5.765073, 13.829508], [7.394136, 3.457768, 13.134635], [9.013035, 1.196142, 12.585102], [7.374137, 6.37756, 11.701144], [9.015898, 4.145237, 10.943606], [7.377193, 1.891832, 10.281163], [9.031401, -0.345123, 9.492513], [7.383837, 4.847566, 8.629249], [9.036384, 2.584645, 8.11634], [7.375247, 0.300208, 7.364403], [9.055134, 5.51923, 6.052019], [7.399757, 3.191266, 6.048225]]}}, {"cell": "Σ5(210) tilt boundary with one Tc", "site": "in place of one Ta, 0.0 Å from site 2, 12 neighbours at 2.63–3.33 Å and the next at 4.39", "energy_from_the_grain_eV": 0.086, "k_mesh": [3, 5, 2], "energy_eV": -830775.122418813, "stress_GPa": [[1.3368, 0.0026, -0.2051], [0.0026, 1.4532, 0.2891], [-0.2051, 0.2891, 1.5986]], "total_site_moment_bohr_magnetons": 0.0, "start_made_by": "relaxation in the learned potential PET-OMat", "start_angstrom": {"symbols": ["Ta", "Ta", "Ta", "Ta", "Ta", "Ta", "Ta", "Ta", "Ta", "Ta", "Ta", "Ta", "Ta", "Ta", "Ta", "Ta", "Ta", "Ta", "Ta", "Ta", "Ta", "Ta", "Ta", "Ta", "Ta", "Ta", "Ta", "Tc", "Ta", "Ta", "Ta", "Ta", "Ta", "Ta", "Ta", "Ta", "Ta", "Ta", "Ta", "Ta", "Ta", "Ta", "Ta", "Ta", "Ta", "Ta", "Ta", "Ta", "Ta", "Ta", "Ta", "Ta", "Ta", "Ta", "Ta", "Ta", "Ta", "Ta", "Ta", "Ta", "Ta", "Ta", "Ta", "Ta", "Ta", "Ta", "Ta", "Ta", "Ta", "Ta", "Ta", "Ta", "Ta", "Ta", "Ta", "Ta", "Ta", "Ta", "Ta", "Ta", "Ta", "Ta", "Ta", "Ta"], "cell": [[9.9156, 0.0, 0.0], [0.0, 7.390652, 0.0], [-0.110173, -1.354953, 21.16825]], "positions": [[2.353078, 5.766238, 16.467346], [0.715961, 3.481739, 17.219693], [2.370619, 1.218792, 17.740924], [0.711528, -0.94569, 18.587635], [2.360436, 4.188996, 19.373208], [0.707893, 1.95759, 20.07574], [2.35988, -0.234045, 20.800089], [0.811933, 6.257536, 0.42439], [2.468818, 4.058665, 1.155186], [0.809505, 1.845282, 1.867412], [2.460277, 6.9799, 2.628338], [0.80426, 4.816059, 3.439971], [2.405699, 2.534644, 4.078402], [0.805947, 0.215741, 4.739089], [2.394621, 2.85005, 15.157101], [0.740983, 0.521825, 15.169261], [2.445088, 5.745568, 13.832551], [0.769066, 3.457417, 13.086597], [2.417508, 1.185838, 12.579894], [0.773717, 6.376645, 11.695667], [2.43248, 4.129066, 10.925296], [0.774223, 1.897813, 10.245269], [2.428504, -0.341401, 9.489838], [0.780968, 4.856842, 8.650527], [2.38625, 2.566927, 8.023631], [0.774857, 0.252605, 7.356664], [2.400576, 5.427245, 6.057087], [0.790483, 3.244206, 6.053515], [5.658801, 5.764433, 16.465579], [4.020986, 3.481533, 17.220474], [5.676337, 1.218712, 17.740603], [4.018216, -0.945588, 18.585033], [5.665416, 4.185589, 19.376369], [4.012717, 1.954389, 20.076023], [5.663612, -0.236055, 20.800665], [4.118613, 6.259748, 0.427031], [5.769184, 4.063622, 1.157298], [4.105848, 1.837394, 1.862688], [5.763849, 6.963166, 2.639675], [4.089464, 4.790101, 3.483963], [5.762324, 2.530497, 3.990199], [4.099542, 0.248645, 4.742864], [5.699715, 2.847082, 15.158918], [4.045947, 0.519245, 15.174782], [5.750201, 5.742243, 13.829922], [4.074303, 3.454989, 13.088133], [5.721095, 1.183156, 12.583407], [4.078129, 6.376422, 11.696095], [5.734151, 4.134938, 10.925007], [4.068683, 1.887889, 10.253149], [5.734534, -0.353735, 9.492108], [4.067153, 4.827089, 8.613192], [5.738643, 2.561975, 8.114265], [4.074034, 0.272173, 7.369883], [5.751543, 5.511829, 6.034517], [4.125953, 3.169326, 6.050716], [8.964352, 5.765911, 16.467522], [7.326709, 3.481355, 17.220132], [8.981908, 1.218397, 17.740461], [7.320431, -0.946075, 18.585476], [8.969884, 4.188744, 19.373091], [7.318443, 1.9541, 20.076214], [8.967495, -0.23436, 20.800462], [7.42174, 6.259091, 0.427263], [9.070052, 4.057516, 1.155078], [7.42889, 1.836557, 1.863167], [9.067918, 6.978718, 2.629689], [7.434381, 4.788681, 3.481483], [9.116832, 2.532106, 4.081917], [7.424021, 0.242499, 4.742429], [9.005552, 2.849639, 15.157063], [7.35116, 0.519093, 15.171777], [9.056093, 5.745232, 13.832807], [7.379193, 3.454617, 13.088038], [9.02591, 1.185931, 12.580176], [7.384338, 6.377462, 11.697119], [9.034444, 4.130614, 10.925143], [7.394917, 1.888948, 10.254501], [9.039834, -0.339928, 9.49095], [7.410648, 4.830428, 8.611331], [9.091876, 2.568474, 8.028461], [7.391591, 0.278186, 7.369615], [9.102181, 5.428476, 6.042935], [7.37447, 3.169881, 6.051234]]}, "relaxed_by_dft_angstrom": {"symbols": ["Ta", "Ta", "Ta", "Ta", "Ta", "Ta", "Ta", "Ta", "Ta", "Ta", "Ta", "Ta", "Ta", "Ta", "Ta", "Ta", "Ta", "Ta", "Ta", "Ta", "Ta", "Ta", "Ta", "Ta", "Ta", "Ta", "Ta", "Tc", "Ta", "Ta", "Ta", "Ta", "Ta", "Ta", "Ta", "Ta", "Ta", "Ta", "Ta", "Ta", "Ta", "Ta", "Ta", "Ta", "Ta", "Ta", "Ta", "Ta", "Ta", "Ta", "Ta", "Ta", "Ta", "Ta", "Ta", "Ta", "Ta", "Ta", "Ta", "Ta", "Ta", "Ta", "Ta", "Ta", "Ta", "Ta", "Ta", "Ta", "Ta", "Ta", "Ta", "Ta", "Ta", "Ta", "Ta", "Ta", "Ta", "Ta", "Ta", "Ta", "Ta", "Ta", "Ta", "Ta"], "cell": [[9.9156, 0.0, 0.0], [0.0, 7.390652, 0.0], [-0.110173, -1.354953, 21.16825]], "positions": [[2.360416, 5.751349, 16.468166], [0.72222, 3.469406, 17.216744], [2.374373, 1.211358, 17.741479], [0.717386, -0.955787, 18.588393], [2.367002, 4.186076, 19.37018], [0.711944, 1.955728, 20.073364], [2.366535, -0.234257, 20.800204], [0.816493, 6.260389, 0.429926], [2.468994, 4.059998, 1.155515], [0.814056, 1.844459, 1.870271], [2.462552, 6.981859, 2.633235], [0.808035, 4.813137, 3.413317], [2.413269, 2.551904, 4.064368], [0.815655, 0.231339, 4.741767], [2.394481, 2.83408, 15.153141], [0.741519, 0.505366, 15.141524], [2.433135, 5.737409, 13.832107], [0.760998, 3.453031, 13.087576], [2.415703, 1.183098, 12.574181], [0.766266, 6.379636, 11.700093], [2.421882, 4.129418, 10.925659], [0.769442, 1.894292, 10.24022], [2.420963, -0.344395, 9.49406], [0.775616, 4.849079, 8.674219], [2.385826, 2.577188, 8.03783], [0.766608, 0.260885, 7.361288], [2.384588, 5.420579, 6.057296], [0.791396, 3.208329, 6.049717], [5.671767, 5.757105, 16.47507], [4.026736, 3.473846, 17.219257], [5.679858, 1.21434, 17.745107], [4.022423, -0.950206, 18.58544], [5.67127, 4.183589, 19.37796], [4.016124, 1.955715, 20.076478], [5.66874, -0.233372, 20.800589], [4.122212, 6.261958, 0.433796], [5.773056, 4.066113, 1.160702], [4.114729, 1.834792, 1.863083], [5.768571, 6.977167, 2.642324], [4.09171, 4.80581, 3.481805], [5.765021, 2.547845, 3.988249], [4.111474, 0.278759, 4.747592], [5.699854, 2.83044, 15.157472], [4.046433, 0.509708, 15.173702], [5.72802, 5.726138, 13.836919], [4.066422, 3.444958, 13.087371], [5.717407, 1.178155, 12.577971], [4.072921, 6.371937, 11.696017], [5.726948, 4.131541, 10.924892], [4.070136, 1.883859, 10.245847], [5.729532, -0.351982, 9.493327], [4.061512, 4.83491, 8.612991], [5.733978, 2.572116, 8.112968], [4.0712, 0.294853, 7.370734], [5.749529, 5.529197, 6.044053], [4.120653, 3.193143, 6.048966], [8.984183, 5.751263, 16.468627], [7.333213, 3.473915, 17.21916], [8.985607, 1.211286, 17.741528], [7.327825, -0.950115, 18.585386], [8.975242, 4.185902, 19.370068], [7.323649, 1.955531, 20.076469], [8.970188, -0.234418, 20.800042], [7.427654, 6.261994, 0.434236], [9.077319, 4.05945, 1.15554], [7.429295, 1.834259, 1.863464], [9.07491, 6.980838, 2.63593], [7.436944, 4.804954, 3.479789], [9.115971, 2.551738, 4.066209], [7.428935, 0.277078, 4.748554], [9.004193, 2.833346, 15.15305], [7.350657, 0.508658, 15.173533], [9.021895, 5.735689, 13.832601], [7.37057, 3.444184, 13.086899], [9.020956, 1.182804, 12.573838], [7.374846, 6.371841, 11.69678], [9.031516, 4.129973, 10.925613], [7.384107, 1.884512, 10.246381], [9.037445, -0.343244, 9.496445], [7.40824, 4.836189, 8.610615], [9.082622, 2.57728, 8.039841], [7.383166, 0.296696, 7.371664], [9.114738, 5.420503, 6.040011], [7.377945, 3.193698, 6.049615]]}}, {"cell": "Σ5(210) tilt boundary with one Tc", "site": "in place of one Ta, 0.0 Å from site 8, 8 neighbours at 2.66–2.86 Å and the next at 3.30", "energy_from_the_grain_eV": 0.142, "k_mesh": [3, 5, 2], "energy_eV": -830775.0670555967, "stress_GPa": [[1.4442, -0.0004, -0.1946], [-0.0004, 1.4937, 0.1172], [-0.1946, 0.1172, 1.5406]], "total_site_moment_bohr_magnetons": 0.0, "start_made_by": "relaxation in the learned potential PET-OMat", "start_angstrom": {"symbols": ["Ta", "Ta", "Ta", "Tc", "Ta", "Ta", "Ta", "Ta", "Ta", "Ta", "Ta", "Ta", "Ta", "Ta", "Ta", "Ta", "Ta", "Ta", "Ta", "Ta", "Ta", "Ta", "Ta", "Ta", "Ta", "Ta", "Ta", "Ta", "Ta", "Ta", "Ta", "Ta", "Ta", "Ta", "Ta", "Ta", "Ta", "Ta", "Ta", "Ta", "Ta", "Ta", "Ta", "Ta", "Ta", "Ta", "Ta", "Ta", "Ta", "Ta", "Ta", "Ta", "Ta", "Ta", "Ta", "Ta", "Ta", "Ta", "Ta", "Ta", "Ta", "Ta", "Ta", "Ta", "Ta", "Ta", "Ta", "Ta", "Ta", "Ta", "Ta", "Ta", "Ta", "Ta", "Ta", "Ta", "Ta", "Ta", "Ta", "Ta", "Ta", "Ta", "Ta", "Ta"], "cell": [[9.9156, 0.0, 0.0], [0.0, 7.390652, 0.0], [-0.110173, -1.354953, 21.16825]], "positions": [[2.298749, 5.773615, 16.541263], [0.71552, 3.446527, 17.22153], [2.331715, 1.174426, 17.767168], [0.708758, -0.959301, 18.609869], [2.341713, 4.226121, 19.35936], [0.70845, 1.991514, 20.084618], [2.32103, -0.248814, 20.738806], [0.812952, 6.251552, 0.427567], [2.471405, 4.061452, 1.13026], [0.811271, 1.834009, 1.826758], [2.462537, 6.976946, 2.614698], [0.806372, 4.806138, 3.461832], [2.459597, 2.543129, 3.984712], [0.809444, 0.263611, 4.730258], [2.391551, 2.850554, 15.166048], [0.74783, 0.513254, 15.084718], [2.45734, 5.733021, 13.871547], [0.769117, 3.454109, 13.102908], [2.41719, 1.178774, 12.594216], [0.77323, 6.378838, 11.732891], [2.426923, 4.137947, 10.940157], [0.771453, 1.887028, 10.277643], [2.423588, -0.350627, 9.508076], [0.779085, 4.842818, 8.620203], [2.43052, 2.568291, 8.113184], [0.767557, 0.285718, 7.371174], [2.445571, 5.509468, 6.028172], [0.7926, 3.184819, 6.047972], [5.658413, 5.745178, 16.457173], [4.010292, 3.471052, 17.224269], [5.674906, 1.214976, 17.743721], [4.026795, -0.945175, 18.571598], [5.664656, 4.179539, 19.360371], [4.004477, 1.955271, 20.058268], [5.663767, -0.238382, 20.779161], [4.117935, 6.258306, 0.40644], [5.770693, 4.059418, 1.132625], [4.115618, 1.832552, 1.828114], [5.766001, 6.969408, 2.6178], [4.11064, 4.804715, 3.459255], [5.764338, 2.54299, 3.984303], [4.114265, 0.263715, 4.730814], [5.699194, 2.817146, 15.165941], [4.031688, 0.494789, 15.217885], [5.754815, 5.736543, 13.829947], [4.075027, 3.454245, 13.103079], [5.719997, 1.17253, 12.603895], [4.075052, 6.369943, 11.711416], [5.732788, 4.136286, 10.937905], [4.077607, 1.883509, 10.278431], [5.731299, -0.35123, 9.503356], [4.083062, 4.84329, 8.619673], [5.735576, 2.568141, 8.113667], [4.072385, 0.285519, 7.371096], [5.751439, 5.512096, 6.024926], [4.098382, 3.184655, 6.048959], [9.015866, 5.76267, 16.537363], [7.334742, 3.466107, 17.224298], [9.021265, 1.169213, 17.768136], [7.309262, -0.947541, 18.571864], [8.987573, 4.222771, 19.359866], [7.326848, 1.953545, 20.058923], [9.007689, -0.251111, 20.736714], [7.423602, 6.257448, 0.40677], [9.069674, 4.061254, 1.130144], [7.423231, 1.8321, 1.827832], [9.069742, 6.976299, 2.615182], [7.417696, 4.804273, 3.459012], [9.069563, 2.543093, 3.984739], [7.419954, 0.263628, 4.730682], [9.006522, 2.842444, 15.167402], [7.367256, 0.490113, 15.218682], [9.055179, 5.729334, 13.870233], [7.379741, 3.451064, 13.101117], [9.02588, 1.176987, 12.594226], [7.386156, 6.369849, 11.71148], [9.038978, 4.138007, 10.939544], [7.380382, 1.883462, 10.278348], [9.03926, -0.350344, 9.508187], [7.390554, 4.843633, 8.618697], [9.040607, 2.568289, 8.112935], [7.379599, 0.28551, 7.371158], [9.056912, 5.510059, 6.024437], [7.401499, 3.185102, 6.048776]]}, "relaxed_by_dft_angstrom": {"symbols": ["Ta", "Ta", "Ta", "Tc", "Ta", "Ta", "Ta", "Ta", "Ta", "Ta", "Ta", "Ta", "Ta", "Ta", "Ta", "Ta", "Ta", "Ta", "Ta", "Ta", "Ta", "Ta", "Ta", "Ta", "Ta", "Ta", "Ta", "Ta", "Ta", "Ta", "Ta", "Ta", "Ta", "Ta", "Ta", "Ta", "Ta", "Ta", "Ta", "Ta", "Ta", "Ta", "Ta", "Ta", "Ta", "Ta", "Ta", "Ta", "Ta", "Ta", "Ta", "Ta", "Ta", "Ta", "Ta", "Ta", "Ta", "Ta", "Ta", "Ta", "Ta", "Ta", "Ta", "Ta", "Ta", "Ta", "Ta", "Ta", "Ta", "Ta", "Ta", "Ta", "Ta", "Ta", "Ta", "Ta", "Ta", "Ta", "Ta", "Ta", "Ta", "Ta", "Ta", "Ta"], "cell": [[9.9156, 0.0, 0.0], [0.0, 7.390652, 0.0], [-0.110173, -1.354953, 21.16825]], "positions": [[2.306516, 5.792157, 16.573135], [0.722912, 3.468118, 17.195501], [2.335868, 1.20484, 17.779336], [0.715908, -0.940446, 18.60541], [2.342507, 4.230232, 19.356151], [0.713152, 2.01019, 20.083869], [2.318871, -0.232367, 20.736704], [0.817189, 6.271064, 0.441138], [2.470417, 4.08177, 1.133038], [0.815073, 1.845696, 1.827994], [2.463615, 6.991825, 2.622938], [0.807571, 4.822578, 3.468662], [2.461104, 2.558201, 3.984409], [0.813749, 0.281587, 4.742611], [2.391777, 2.81392, 15.150593], [0.743975, 0.493327, 15.068317], [2.432143, 5.681548, 13.900272], [0.760271, 3.407105, 13.089413], [2.414068, 1.146135, 12.585878], [0.765541, 6.347281, 11.746074], [2.420258, 4.117115, 10.941384], [0.768002, 1.865688, 10.268603], [2.421384, -0.371834, 9.51166], [0.775009, 4.82777, 8.629035], [2.428811, 2.558984, 8.106711], [0.768125, 0.279065, 7.379716], [2.4442, 5.51942, 6.053821], [0.792004, 3.196304, 6.044641], [5.672459, 5.749, 16.452646], [4.012554, 3.486488, 17.210961], [5.679853, 1.230728, 17.738643], [4.041532, -0.933551, 18.576829], [5.671882, 4.191743, 19.351606], [4.005042, 1.972498, 20.050827], [5.669307, -0.221654, 20.780295], [4.117688, 6.275422, 0.399705], [5.774095, 4.075937, 1.129477], [4.111527, 1.846236, 1.822647], [5.769379, 6.984971, 2.613371], [4.110454, 4.820038, 3.456691], [5.764943, 2.560751, 3.974834], [4.119568, 0.278538, 4.73533], [5.70122, 2.819667, 15.157241], [4.036831, 0.490067, 15.210126], [5.726736, 5.722967, 13.823838], [4.067616, 3.421572, 13.094986], [5.716954, 1.151259, 12.593926], [4.060115, 6.34585, 11.716942], [5.725759, 4.118628, 10.939669], [4.075134, 1.866943, 10.268086], [5.728218, -0.367022, 9.504354], [4.08041, 4.829343, 8.624287], [5.733228, 2.561179, 8.105872], [4.076956, 0.281344, 7.373521], [5.749381, 5.515979, 6.028337], [4.09784, 3.192769, 6.042565], [9.035678, 5.785036, 16.570353], [7.348451, 3.484359, 17.210783], [9.026504, 1.201735, 17.780787], [7.308897, -0.934145, 18.575559], [9.000285, 4.228881, 19.356152], [7.336201, 1.971724, 20.05139], [9.018712, -0.232781, 20.736571], [7.433436, 6.275004, 0.400253], [9.07778, 4.081581, 1.133245], [7.434482, 1.845948, 1.822765], [9.075387, 6.99104, 2.623767], [7.419867, 4.81958, 3.456327], [9.069253, 2.558195, 3.985021], [7.422892, 0.278568, 4.735381], [9.007526, 2.8087, 15.150516], [7.360865, 0.485993, 15.212109], [9.025281, 5.680468, 13.898698], [7.369231, 3.422592, 13.095006], [9.021278, 1.145942, 12.585142], [7.385766, 6.346093, 11.717251], [9.030719, 4.117564, 10.941477], [7.376783, 1.867011, 10.267625], [9.034714, -0.371651, 9.512252], [7.386349, 4.829149, 8.623965], [9.037372, 2.55888, 8.105908], [7.375283, 0.280885, 7.373577], [9.0542, 5.51869, 6.049436], [7.399521, 3.193217, 6.042506]]}}], "run_times": ["r²SCAN equation of state in the DFT code (1 atoms): 13 s on 16 vCPUs (Intel Xeon).", "vibrations with the learned potential PET-OMat (128 atoms): 99 s on 16 vCPUs (AMD EPYC).", "search for sites, and vibrations, with the learned potential PET-OMat, 4 runs (80 to 128 atoms): 88 to 169 s each on 16 vCPUs (AMD EPYC, Intel Xeon).", "r²SCAN relaxation, 14 runs (80 to 128 atoms): 41 to 873 s each on 16 vCPUs (AMD EPYC, Intel Xeon).", "search for the boundary's structure with the learned potential PET-OMat, 3 runs (80 to 108 atoms): 35 to 61 s each on 16 vCPUs (AMD EPYC)."]}